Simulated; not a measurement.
{"material": "Ba in Ta at 700 K", "family": "solutes at the grain boundaries of liners, plugs and other chip metals", "design": {"metal": "Ta", "solute": "Ba", "kelvin": 700}, "subject": "A solute's segregation to high-angle grain boundaries of a metal", "method": "The DFT code: r²SCAN with PAW at 420 eV and Gaussian smearing of 0.2 eV, extrapolated to none, with spin where the host is Co, and a starting spin on solutes that may keep one. One solute lies in a crystal of 96 to 128 atoms, or at one of three high-angle boundaries in a periodic bicrystal of 80 to 112. The learned potential PET-OMat (or PET-MAD, for Ti, and for O and F in Co, Mo and W) picks up to four sites at each, and DFT relaxes them. The boundaries' widths, the harmonic vibrations and the thermal expansion come from such a potential. White and Coghlan's isotherm combines the sites. Each energy is corrected, from DFT's stress, for the strain that the cell would release if the grain could swell or the boundary widen. The boundary's stiffness is the potential's.", "check_against_measurements": {"summary": "No usable free energy of one solute was found measured in any of these metals, so the checks are on others. On fourteen pairs in Cu, Ni, Al, Pt and Nb, the change between two solutes was 0.28 eV off, against 0.46 for predicting no change, and on ten in Fe it was 0.55 against 0.35, mostly since P and S were 1.1 and 0.7 eV too strong, with nearly every large change in the right direction. The measured values were about 0.6 of ours, so the error grows with the strength. Four pairs in hcp metals were checked, which is too few for a verdict. Ca and Y in Mg (−0.37 and −0.25 eV) were near the −0.32 and −0.27 that we derived from single boundaries' profiles (Mouhib 2024, whose own value from the peak is about −0.16, and Robson 2016). Co and Cr in Zr were too strong by 1.2 and 0.5 eV, against tracer diffusion's −0.07 and 0 (Corvalán Moya 2007), and the cause is unchecked. In an as-grown Ru film, which needn't be at equilibrium, one impurity that segregates in our calculation wasn't enriched at the boundaries (Wang and co-workers). Nothing checks the deepest site or the added volume, and the clean boundaries' energies, which the reports print, failed a check against hot metals, by threefold in W and Mo.", "properties": {"free energy of segregation to the boundaries": {"bar": "unchecked", "least_change_taken_as_resolved": "0.7 eV"}}, "failed": {"a clean boundary's energy": "an error in a change of 0.60 in the logarithm, against a bar of 0.30 and 0.50 for predicting no change"}}, "limits": "Three ordered boundaries stand for a polycrystal's. The sites fill independently, so solutes neither attract nor repel one another, beyond their own images 5 to 10 Å away. Whether the solute would dissolve or precipitate isn't tested. A site is set aside if the boundary rebuilds around it and stays so without the solute. In the small cell one grain can slide about 1 Å towards a solute. Such sites are kept, and their number is rough. A solute with no preference comes out near −0.05 eV, since the sites that are counted can make several monolayers. The boundaries in Ti, hcp Co and Au include twins or other boundaries of low energy, since some that are more general rebuild in the potential. r²SCAN in the DFT code gives hcp Co a fault of −75 mJ/m², against a measured 27 (Korner 1983), and magnetises Pd, which is held nonmagnetic here. The causes are unchecked. A solute with spin starts from one state in each cell, and no lower one is sought. In test cells of non-magnetic metals, of which only Cu's had a grain boundary, other starts lowered none by more than 0.13 eV, except Co in Au (0.7 eV). At the twist boundaries of Ti and hcp Co, the k-mesh lacks some of the cell's symmetry along its long axis, which the DFT code may warn of. The effect wasn't measured.", "values": [{"property": "volume that one dissolved atom adds", "value": 9.68, "unit": "Å³"}, {"property": "free energy of segregation to the boundaries", "value": -1.589, "unit": "eV"}, {"property": "segregation energy at the deepest site that was calculated", "value": -1.712, "unit": "eV"}], "free_energy_of_segregation_eV_by_kelvin": {"400": -1.623, "500": -1.608, "600": -1.597, "700": -1.589, "800": -1.585, "900": -1.585}, "report": "Ta is bcc here, with a = 3.305 Å and a bulk modulus of 202 GPa.\nIn the grain, Ba (in place of one Ta, 14 neighbours at 2.98–3.36 Å and the next at 4.68) changes the volume by +9.68 Å³, or +54% of one Ta atom's. The learned potential PET-OMat relaxed that cell, and r²SCAN relaxed it further.\nThe energy to move one Ba from the grain to each site, without vibrations, so that a negative one attracts it. The learned potential PET-OMat picked and first relaxed these sites, and r²SCAN in the DFT code relaxed them further wherever its forces asked for that. A site's number names a place in that clean boundary, and is the same for every solute in this metal. Its count can take in other sites that are nearly alike.\n  Σ11(332) tilt, clean 1.24 J/m² at 0 K:\n    -1.27 eV, counted as 7.8 sites/nm² (in place of one Ta, with the grains slid, 12 neighbours at 2.98–3.46 Å and the next at 3.86)\n    -1.13 eV, counted as 7.8 sites/nm² (in place of one Ta, with the grains slid, 14 neighbours at 2.97–3.67 Å and the next at 4.05)\n  Σ5(310) tilt, clean 1.55 J/m² at 0 K:\n    -1.71 eV, counted as 11.6 sites/nm² (in place of one Ta, 0.1 Å from site 1, with like sites only 2.94 Å apart, 7 neighbours at 2.75–3.23 Å and the next at 3.47)\n    -1.38 eV, counted as 11.6 sites/nm² (in place of one Ta, 0.6 Å from site 2, 3 neighbours at 2.70–2.94 Å and the next at 3.16)\n  Σ5(210) tilt, clean 1.50 J/m² at 0 K:\n    -1.58 eV, counted as 4.1 sites/nm² (in place of one Ta, with the grains slid, 12 neighbours at 2.68–3.65 Å and the next at 4.01)\n    -1.57 eV, counted as 4.1 sites/nm² (in place of one Ta, 0.4 Å from site 3, with like sites only 2.63 Å apart, 12 neighbours at 2.69–3.66 Å and the next at 3.99)\n    -1.06 eV, counted as 4.1 sites/nm² (in place of one Ta, 0.3 Å from site 1, 16 neighbours at 3.08–3.94 Å and the next at 4.54), with an unstable mode in the potential\nTo the three boundaries together, at 700 K and a quarter of a monolayer, the free energy of segregation is -1.59 eV. It would be -1.60 without the vibrations and thermal expansion, which are the learned potential's, on the structures that it relaxed.\nThe isotherm gives every solute a lone atom's energy, even on neighbouring sites. If only every second one could fill where like sites are marked as close, and no site but those listed, the free energy would be -1.50 eV.", "cells": [{"cell": "clean grain", "k_mesh": [4, 4, 4], "energy_eV": -1272872.4726593425, "stress_GPa": [[-0.051, 0.0, -0.0], [0.0, -0.051, 0.0], [-0.0, 0.0, -0.051]], "total_site_moment_bohr_magnetons": 0.0, "start_made_by": "the ideal lattice", "start_angstrom": {"symbols": ["Ta", "Ta", "Ta", "Ta", "Ta", "Ta", "Ta", "Ta", "Ta", "Ta", "Ta", "Ta", "Ta", "Ta", "Ta", "Ta", "Ta", "Ta", "Ta", "Ta", "Ta", "Ta", "Ta", "Ta", "Ta", "Ta", "Ta", "Ta", "Ta", "Ta", "Ta", "Ta", "Ta", "Ta", "Ta", "Ta", "Ta", "Ta", "Ta", "Ta", "Ta", "Ta", "Ta", "Ta", "Ta", "Ta", "Ta", "Ta", "Ta", "Ta", "Ta", "Ta", "Ta", "Ta", "Ta", "Ta", "Ta", "Ta", "Ta", "Ta", "Ta", "Ta", "Ta", "Ta", "Ta", "Ta", "Ta", "Ta", "Ta", "Ta", "Ta", "Ta", "Ta", "Ta", "Ta", "Ta", "Ta", "Ta", "Ta", "Ta", "Ta", "Ta", "Ta", "Ta", "Ta", "Ta", "Ta", "Ta", "Ta", "Ta", "Ta", "Ta", "Ta", "Ta", "Ta", "Ta", "Ta", "Ta", "Ta", "Ta", "Ta", "Ta", "Ta", "Ta", "Ta", "Ta", "Ta", "Ta", "Ta", "Ta", "Ta", "Ta", "Ta", "Ta", "Ta", "Ta", "Ta", "Ta", "Ta", "Ta", "Ta", "Ta", "Ta", "Ta", "Ta", "Ta", "Ta", "Ta"], "cell": [[13.2208, 0.0, 0.0], [0.0, 13.2208, 0.0], [0.0, 0.0, 13.2208]], "positions": [[0.0, 0.0, 0.0], [1.6526, 1.6526, 1.6526], [0.0, 0.0, 3.3052], [1.6526, 1.6526, 4.9578], [0.0, 0.0, 6.6104], [1.6526, 1.6526, 8.263], [0.0, 0.0, 9.9156], [1.6526, 1.6526, 11.5682], [0.0, 3.3052, 0.0], [1.6526, 4.9578, 1.6526], [0.0, 3.3052, 3.3052], [1.6526, 4.9578, 4.9578], [0.0, 3.3052, 6.6104], [1.6526, 4.9578, 8.263], [0.0, 3.3052, 9.9156], [1.6526, 4.9578, 11.5682], [0.0, 6.6104, 0.0], [1.6526, 8.263, 1.6526], [0.0, 6.6104, 3.3052], [1.6526, 8.263, 4.9578], [0.0, 6.6104, 6.6104], [1.6526, 8.263, 8.263], [0.0, 6.6104, 9.9156], [1.6526, 8.263, 11.5682], [0.0, 9.9156, 0.0], [1.6526, 11.5682, 1.6526], [0.0, 9.9156, 3.3052], [1.6526, 11.5682, 4.9578], [0.0, 9.9156, 6.6104], [1.6526, 11.5682, 8.263], [0.0, 9.9156, 9.9156], [1.6526, 11.5682, 11.5682], [3.3052, 0.0, 0.0], [4.9578, 1.6526, 1.6526], [3.3052, 0.0, 3.3052], [4.9578, 1.6526, 4.9578], [3.3052, 0.0, 6.6104], [4.9578, 1.6526, 8.263], [3.3052, 0.0, 9.9156], [4.9578, 1.6526, 11.5682], [3.3052, 3.3052, 0.0], [4.9578, 4.9578, 1.6526], [3.3052, 3.3052, 3.3052], [4.9578, 4.9578, 4.9578], [3.3052, 3.3052, 6.6104], [4.9578, 4.9578, 8.263], [3.3052, 3.3052, 9.9156], [4.9578, 4.9578, 11.5682], [3.3052, 6.6104, 0.0], [4.9578, 8.263, 1.6526], [3.3052, 6.6104, 3.3052], [4.9578, 8.263, 4.9578], [3.3052, 6.6104, 6.6104], [4.9578, 8.263, 8.263], [3.3052, 6.6104, 9.9156], [4.9578, 8.263, 11.5682], [3.3052, 9.9156, 0.0], [4.9578, 11.5682, 1.6526], [3.3052, 9.9156, 3.3052], [4.9578, 11.5682, 4.9578], [3.3052, 9.9156, 6.6104], [4.9578, 11.5682, 8.263], [3.3052, 9.9156, 9.9156], [4.9578, 11.5682, 11.5682], [6.6104, 0.0, 0.0], [8.263, 1.6526, 1.6526], [6.6104, 0.0, 3.3052], [8.263, 1.6526, 4.9578], [6.6104, 0.0, 6.6104], [8.263, 1.6526, 8.263], [6.6104, 0.0, 9.9156], [8.263, 1.6526, 11.5682], [6.6104, 3.3052, 0.0], [8.263, 4.9578, 1.6526], [6.6104, 3.3052, 3.3052], [8.263, 4.9578, 4.9578], [6.6104, 3.3052, 6.6104], [8.263, 4.9578, 8.263], [6.6104, 3.3052, 9.9156], [8.263, 4.9578, 11.5682], [6.6104, 6.6104, 0.0], [8.263, 8.263, 1.6526], [6.6104, 6.6104, 3.3052], [8.263, 8.263, 4.9578], [6.6104, 6.6104, 6.6104], [8.263, 8.263, 8.263], [6.6104, 6.6104, 9.9156], [8.263, 8.263, 11.5682], [6.6104, 9.9156, 0.0], [8.263, 11.5682, 1.6526], [6.6104, 9.9156, 3.3052], [8.263, 11.5682, 4.9578], [6.6104, 9.9156, 6.6104], [8.263, 11.5682, 8.263], [6.6104, 9.9156, 9.9156], [8.263, 11.5682, 11.5682], [9.9156, 0.0, 0.0], [11.5682, 1.6526, 1.6526], [9.9156, 0.0, 3.3052], [11.5682, 1.6526, 4.9578], [9.9156, 0.0, 6.6104], [11.5682, 1.6526, 8.263], [9.9156, 0.0, 9.9156], [11.5682, 1.6526, 11.5682], [9.9156, 3.3052, 0.0], [11.5682, 4.9578, 1.6526], [9.9156, 3.3052, 3.3052], [11.5682, 4.9578, 4.9578], [9.9156, 3.3052, 6.6104], [11.5682, 4.9578, 8.263], [9.9156, 3.3052, 9.9156], [11.5682, 4.9578, 11.5682], [9.9156, 6.6104, 0.0], [11.5682, 8.263, 1.6526], [9.9156, 6.6104, 3.3052], [11.5682, 8.263, 4.9578], [9.9156, 6.6104, 6.6104], [11.5682, 8.263, 8.263], [9.9156, 6.6104, 9.9156], [11.5682, 8.263, 11.5682], [9.9156, 9.9156, 0.0], [11.5682, 11.5682, 1.6526], [9.9156, 9.9156, 3.3052], [11.5682, 11.5682, 4.9578], [9.9156, 9.9156, 6.6104], [11.5682, 11.5682, 8.263], [9.9156, 9.9156, 9.9156], [11.5682, 11.5682, 11.5682]]}, "relaxed_by_dft_angstrom": {"symbols": ["Ta", "Ta", "Ta", "Ta", "Ta", "Ta", "Ta", "Ta", "Ta", "Ta", "Ta", "Ta", "Ta", "Ta", "Ta", "Ta", "Ta", "Ta", "Ta", "Ta", "Ta", "Ta", "Ta", "Ta", "Ta", "Ta", "Ta", "Ta", "Ta", "Ta", "Ta", "Ta", "Ta", "Ta", "Ta", "Ta", "Ta", "Ta", "Ta", "Ta", "Ta", "Ta", "Ta", "Ta", "Ta", "Ta", "Ta", "Ta", "Ta", "Ta", "Ta", "Ta", "Ta", "Ta", "Ta", "Ta", "Ta", "Ta", "Ta", "Ta", "Ta", "Ta", "Ta", "Ta", "Ta", "Ta", "Ta", "Ta", "Ta", "Ta", "Ta", "Ta", "Ta", "Ta", "Ta", "Ta", "Ta", "Ta", "Ta", "Ta", "Ta", "Ta", "Ta", "Ta", "Ta", "Ta", "Ta", "Ta", "Ta", "Ta", "Ta", "Ta", "Ta", "Ta", "Ta", "Ta", "Ta", "Ta", "Ta", "Ta", "Ta", "Ta", "Ta", "Ta", "Ta", "Ta", "Ta", "Ta", "Ta", "Ta", "Ta", "Ta", "Ta", "Ta", "Ta", "Ta", "Ta", "Ta", "Ta", "Ta", "Ta", "Ta", "Ta", "Ta", "Ta", "Ta", "Ta", "Ta"], "cell": [[13.2208, 0.0, 0.0], [0.0, 13.2208, 0.0], [0.0, 0.0, 13.2208]], "positions": [[-0.0, -0.0, -0.0], [1.6526, 1.6526, 1.6526], [-0.0, -0.0, 3.3052], [1.6526, 1.6526, 4.9578], [-0.0, -0.0, 6.6104], [1.6526, 1.6526, 8.263], [-0.0, -0.0, 9.9156], [1.6526, 1.6526, 11.5682], [-0.0, 3.3052, -0.0], [1.6526, 4.9578, 1.6526], [-0.0, 3.3052, 3.3052], [1.6526, 4.9578, 4.9578], [-0.0, 3.3052, 6.6104], [1.6526, 4.9578, 8.263], [-0.0, 3.3052, 9.9156], [1.6526, 4.9578, 11.5682], [-0.0, 6.6104, -0.0], [1.6526, 8.263, 1.6526], [-0.0, 6.6104, 3.3052], [1.6526, 8.263, 4.9578], [-0.0, 6.6104, 6.6104], [1.6526, 8.263, 8.263], [-0.0, 6.6104, 9.9156], [1.6526, 8.263, 11.5682], [-0.0, 9.9156, -0.0], [1.6526, 11.5682, 1.6526], [-0.0, 9.9156, 3.3052], [1.6526, 11.5682, 4.9578], [-0.0, 9.9156, 6.6104], [1.6526, 11.5682, 8.263], [-0.0, 9.9156, 9.9156], [1.6526, 11.5682, 11.5682], [3.3052, -0.0, -0.0], [4.9578, 1.6526, 1.6526], [3.3052, -0.0, 3.3052], [4.9578, 1.6526, 4.9578], [3.3052, -0.0, 6.6104], [4.9578, 1.6526, 8.263], [3.3052, -0.0, 9.9156], [4.9578, 1.6526, 11.5682], [3.3052, 3.3052, -0.0], [4.9578, 4.9578, 1.6526], [3.3052, 3.3052, 3.3052], [4.9578, 4.9578, 4.9578], [3.3052, 3.3052, 6.6104], [4.9578, 4.9578, 8.263], [3.3052, 3.3052, 9.9156], [4.9578, 4.9578, 11.5682], [3.3052, 6.6104, -0.0], [4.9578, 8.263, 1.6526], [3.3052, 6.6104, 3.3052], [4.9578, 8.263, 4.9578], [3.3052, 6.6104, 6.6104], [4.9578, 8.263, 8.263], [3.3052, 6.6104, 9.9156], [4.9578, 8.263, 11.5682], [3.3052, 9.9156, -0.0], [4.9578, 11.5682, 1.6526], [3.3052, 9.9156, 3.3052], [4.9578, 11.5682, 4.9578], [3.3052, 9.9156, 6.6104], [4.9578, 11.5682, 8.263], [3.3052, 9.9156, 9.9156], [4.9578, 11.5682, 11.5682], [6.6104, -0.0, -0.0], [8.263, 1.6526, 1.6526], [6.6104, -0.0, 3.3052], [8.263, 1.6526, 4.9578], [6.6104, -0.0, 6.6104], [8.263, 1.6526, 8.263], [6.6104, -0.0, 9.9156], [8.263, 1.6526, 11.5682], [6.6104, 3.3052, -0.0], [8.263, 4.9578, 1.6526], [6.6104, 3.3052, 3.3052], [8.263, 4.9578, 4.9578], [6.6104, 3.3052, 6.6104], [8.263, 4.9578, 8.263], [6.6104, 3.3052, 9.9156], [8.263, 4.9578, 11.5682], [6.6104, 6.6104, -0.0], [8.263, 8.263, 1.6526], [6.6104, 6.6104, 3.3052], [8.263, 8.263, 4.9578], [6.6104, 6.6104, 6.6104], [8.263, 8.263, 8.263], [6.6104, 6.6104, 9.9156], [8.263, 8.263, 11.5682], [6.6104, 9.9156, -0.0], [8.263, 11.5682, 1.6526], [6.6104, 9.9156, 3.3052], [8.263, 11.5682, 4.9578], [6.6104, 9.9156, 6.6104], [8.263, 11.5682, 8.263], [6.6104, 9.9156, 9.9156], [8.263, 11.5682, 11.5682], [9.9156, -0.0, -0.0], [11.5682, 1.6526, 1.6526], [9.9156, -0.0, 3.3052], [11.5682, 1.6526, 4.9578], [9.9156, -0.0, 6.6104], [11.5682, 1.6526, 8.263], [9.9156, -0.0, 9.9156], [11.5682, 1.6526, 11.5682], [9.9156, 3.3052, -0.0], [11.5682, 4.9578, 1.6526], [9.9156, 3.3052, 3.3052], [11.5682, 4.9578, 4.9578], [9.9156, 3.3052, 6.6104], [11.5682, 4.9578, 8.263], [9.9156, 3.3052, 9.9156], [11.5682, 4.9578, 11.5682], [9.9156, 6.6104, -0.0], [11.5682, 8.263, 1.6526], [9.9156, 6.6104, 3.3052], [11.5682, 8.263, 4.9578], [9.9156, 6.6104, 6.6104], [11.5682, 8.263, 8.263], [9.9156, 6.6104, 9.9156], [11.5682, 8.263, 11.5682], [9.9156, 9.9156, -0.0], [11.5682, 11.5682, 1.6526], [9.9156, 9.9156, 3.3052], [11.5682, 11.5682, 4.9578], [9.9156, 9.9156, 6.6104], [11.5682, 11.5682, 8.263], [9.9156, 9.9156, 9.9156], [11.5682, 11.5682, 11.5682]]}}, {"cell": "grain with one Ba", "site": "in place of one Ta, 14 neighbours at 2.98–3.36 Å and the next at 4.68", "energy_from_the_grain_eV": 0.0, "k_mesh": [4, 4, 4], "energy_eV": -1268887.9777276178, "stress_GPa": [[-0.8984, 0.0, -0.0], [0.0, -0.8984, -0.0], [-0.0, -0.0, -0.8984]], "total_site_moment_bohr_magnetons": 0.0, "start_made_by": "relaxation in the learned potential PET-OMat", "start_angstrom": {"symbols": ["Ba", "Ta", "Ta", "Ta", "Ta", "Ta", "Ta", "Ta", "Ta", "Ta", "Ta", "Ta", "Ta", "Ta", "Ta", "Ta", "Ta", "Ta", "Ta", "Ta", "Ta", "Ta", "Ta", "Ta", "Ta", "Ta", "Ta", "Ta", "Ta", "Ta", "Ta", "Ta", "Ta", "Ta", "Ta", "Ta", "Ta", "Ta", "Ta", "Ta", "Ta", "Ta", "Ta", "Ta", "Ta", "Ta", "Ta", "Ta", "Ta", "Ta", "Ta", "Ta", "Ta", "Ta", "Ta", "Ta", "Ta", "Ta", "Ta", "Ta", "Ta", "Ta", "Ta", "Ta", "Ta", "Ta", "Ta", "Ta", "Ta", "Ta", "Ta", "Ta", "Ta", "Ta", "Ta", "Ta", "Ta", "Ta", "Ta", "Ta", "Ta", "Ta", "Ta", "Ta", "Ta", "Ta", "Ta", "Ta", "Ta", "Ta", "Ta", "Ta", "Ta", "Ta", "Ta", "Ta", "Ta", "Ta", "Ta", "Ta", "Ta", "Ta", "Ta", "Ta", "Ta", "Ta", "Ta", "Ta", "Ta", "Ta", "Ta", "Ta", "Ta", "Ta", "Ta", "Ta", "Ta", "Ta", "Ta", "Ta", "Ta", "Ta", "Ta", "Ta", "Ta", "Ta", "Ta", "Ta"], "cell": [[13.2208, 0.0, 0.0], [0.0, 13.2208, 0.0], [0.0, 0.0, 13.2208]], "positions": [[0.000457, 0.001355, 0.004553], [1.741092, 1.74199, 1.745188], [0.000457, 0.001355, 3.367747], [1.655226, 1.656124, 4.968373], [0.000457, 0.001355, 6.614953], [1.655226, 1.656124, 8.261532], [0.000457, 0.001355, 9.862159], [1.741092, 1.74199, 11.484718], [0.000457, 3.364549, 0.004553], [1.655226, 4.965176, 1.659322], [0.000457, 3.316303, 3.3195], [1.64744, 4.965129, 4.968327], [0.000457, 3.310976, 6.614953], [1.64744, 4.965129, 8.261579], [0.000457, 3.316303, 9.910405], [1.655226, 4.965176, 11.570584], [0.000457, 6.611755, 0.004553], [1.655226, 8.258335, 1.659322], [0.000457, 6.611755, 3.314173], [1.64744, 8.258381, 4.968327], [0.000457, 6.611755, 6.614953], [1.64744, 8.258381, 8.261579], [0.000457, 6.611755, 9.915732], [1.655226, 8.258335, 11.570584], [0.000457, 9.858961, 0.004553], [1.741092, 11.48152, 1.745188], [0.000457, 9.907208, 3.3195], [1.655226, 11.567387, 4.968373], [0.000457, 9.912535, 6.614953], [1.655226, 11.567387, 8.261532], [0.000457, 9.907208, 9.910405], [1.741092, 11.48152, 11.484718], [3.363651, 0.001355, 0.004553], [4.964278, 1.656124, 1.659322], [3.315405, 0.001355, 3.3195], [4.964231, 1.648338, 4.968327], [3.310078, 0.001355, 6.614953], [4.964231, 1.648338, 8.261579], [3.315405, 0.001355, 9.910405], [4.964278, 1.656124, 11.570584], [3.315405, 3.316303, 0.004553], [4.964231, 4.965129, 1.651536], [3.329139, 3.330038, 3.333235], [4.959871, 4.960769, 4.963966], [3.305335, 3.306233, 6.614953], [4.959871, 4.960769, 8.265939], [3.329139, 3.330038, 9.89667], [4.964231, 4.965129, 11.57837], [3.310078, 6.611755, 0.004553], [4.964231, 8.258381, 1.651536], [3.305335, 6.611755, 3.30943], [4.959871, 8.262742, 4.963966], [3.30574, 6.611755, 6.614953], [4.959871, 8.262742, 8.265939], [3.305335, 6.611755, 9.920475], [4.964231, 8.258381, 11.57837], [3.315405, 9.907208, 0.004553], [4.964278, 11.567387, 1.659322], [3.329139, 9.893473, 3.333235], [4.964231, 11.575172, 4.968327], [3.305335, 9.917278, 6.614953], [4.964231, 11.575172, 8.261579], [3.329139, 9.893473, 9.89667], [4.964278, 11.567387, 11.570584], [6.610857, 0.001355, 0.004553], [8.257437, 1.656124, 1.659322], [6.610857, 0.001355, 3.314173], [8.257483, 1.648338, 4.968327], [6.610857, 0.001355, 6.614953], [8.257483, 1.648338, 8.261579], [6.610857, 0.001355, 9.915732], [8.257437, 1.656124, 11.570584], [6.610857, 3.310976, 0.004553], [8.257483, 4.965129, 1.651536], [6.610857, 3.306233, 3.30943], [8.261844, 4.960769, 4.963966], [6.610857, 3.306638, 6.614953], [8.261844, 4.960769, 8.265939], [6.610857, 3.306233, 9.920475], [8.257483, 4.965129, 11.57837], [6.610857, 6.611755, 0.004553], [8.257483, 8.258381, 1.651536], [6.610857, 6.611755, 3.309835], [8.261844, 8.262742, 4.963966], [6.610857, 6.611755, 6.614953], [8.261844, 8.262742, 8.265939], [6.610857, 6.611755, 9.92007], [8.257483, 8.258381, 11.57837], [6.610857, 9.912535, 0.004553], [8.257437, 11.567387, 1.659322], [6.610857, 9.917278, 3.30943], [8.257483, 11.575172, 4.968327], [6.610857, 9.916873, 6.614953], [8.257483, 11.575172, 8.261579], [6.610857, 9.917278, 9.920475], [8.257437, 11.567387, 11.570584], [9.858063, 0.001355, 0.004553], [11.480622, 1.74199, 1.745188], [9.90631, 0.001355, 3.3195], [11.566488, 1.656124, 4.968373], [9.911637, 0.001355, 6.614953], [11.566488, 1.656124, 8.261532], [9.90631, 0.001355, 9.910405], [11.480622, 1.74199, 11.484718], [9.90631, 3.316303, 0.004553], [11.566488, 4.965176, 1.659322], [9.892575, 3.330038, 3.333235], [11.574274, 4.965129, 4.968327], [9.916379, 3.306233, 6.614953], [11.574274, 4.965129, 8.261579], [9.892575, 3.330038, 9.89667], [11.566488, 4.965176, 11.570584], [9.911637, 6.611755, 0.004553], [11.566488, 8.258335, 1.659322], [9.916379, 6.611755, 3.30943], [11.574274, 8.258381, 4.968327], [9.915975, 6.611755, 6.614953], [11.574274, 8.258381, 8.261579], [9.916379, 6.611755, 9.920475], [11.566488, 8.258335, 11.570584], [9.90631, 9.907208, 0.004553], [11.480622, 11.48152, 1.745188], [9.892575, 9.893473, 3.333235], [11.566488, 11.567387, 4.968373], [9.916379, 9.917278, 6.614953], [11.566488, 11.567387, 8.261532], [9.892575, 9.893473, 9.89667], [11.480622, 11.48152, 11.484718]]}, "relaxed_by_dft_angstrom": {"symbols": ["Ba", "Ta", "Ta", "Ta", "Ta", "Ta", "Ta", "Ta", "Ta", "Ta", "Ta", "Ta", "Ta", "Ta", "Ta", "Ta", "Ta", "Ta", "Ta", "Ta", "Ta", "Ta", "Ta", "Ta", "Ta", "Ta", "Ta", "Ta", "Ta", "Ta", "Ta", "Ta", "Ta", "Ta", "Ta", "Ta", "Ta", "Ta", "Ta", "Ta", "Ta", "Ta", "Ta", "Ta", "Ta", "Ta", "Ta", "Ta", "Ta", "Ta", "Ta", "Ta", "Ta", "Ta", "Ta", "Ta", "Ta", "Ta", "Ta", "Ta", "Ta", "Ta", "Ta", "Ta", "Ta", "Ta", "Ta", "Ta", "Ta", "Ta", "Ta", "Ta", "Ta", "Ta", "Ta", "Ta", "Ta", "Ta", "Ta", "Ta", "Ta", "Ta", "Ta", "Ta", "Ta", "Ta", "Ta", "Ta", "Ta", "Ta", "Ta", "Ta", "Ta", "Ta", "Ta", "Ta", "Ta", "Ta", "Ta", "Ta", "Ta", "Ta", "Ta", "Ta", "Ta", "Ta", "Ta", "Ta", "Ta", "Ta", "Ta", "Ta", "Ta", "Ta", "Ta", "Ta", "Ta", "Ta", "Ta", "Ta", "Ta", "Ta", "Ta", "Ta", "Ta", "Ta", "Ta", "Ta"], "cell": [[13.2208, 0.0, 0.0], [0.0, 13.2208, 0.0], [0.0, 0.0, 13.2208]], "positions": [[0.000457, 0.001355, 0.004553], [1.718466, 1.719365, 1.722562], [0.000457, 0.001355, 3.361927], [1.657942, 1.65884, 4.977642], [0.000457, 0.001355, 6.614953], [1.657942, 1.65884, 8.252263], [0.000457, 0.001355, 9.867979], [1.718466, 1.719365, 11.507343], [0.000457, 3.358729, 0.004553], [1.657942, 4.974445, 1.662038], [0.000457, 3.309202, 3.3124], [1.648692, 4.962569, 4.965766], [0.000457, 3.310859, 6.614953], [1.648692, 4.962569, 8.264139], [0.000457, 3.309202, 9.917506], [1.657942, 4.974445, 11.567868], [0.000457, 6.611755, 0.004553], [1.657942, 8.249066, 1.662038], [0.000457, 6.611755, 3.314057], [1.648692, 8.260942, 4.965766], [0.000457, 6.611755, 6.614953], [1.648692, 8.260942, 8.264139], [0.000457, 6.611755, 9.915849], [1.657942, 8.249066, 11.567868], [0.000457, 9.864781, 0.004553], [1.718466, 11.504146, 1.722562], [0.000457, 9.914308, 3.3124], [1.657942, 11.56467, 4.977642], [0.000457, 9.912651, 6.614953], [1.657942, 11.56467, 8.252263], [0.000457, 9.914308, 9.917506], [1.718466, 11.504146, 11.507343], [3.357831, 0.001355, 0.004553], [4.973547, 1.65884, 1.662038], [3.308304, 0.001355, 3.3124], [4.961671, 1.64959, 4.965766], [3.309961, 0.001355, 6.614953], [4.961671, 1.64959, 8.264139], [3.308304, 0.001355, 9.917506], [4.973547, 1.65884, 11.567868], [3.308304, 3.309202, 0.004553], [4.961671, 4.962569, 1.652788], [3.324048, 3.324946, 3.328144], [4.95676, 4.957658, 4.960856], [3.304327, 3.305225, 6.614953], [4.95676, 4.957658, 8.26905], [3.324048, 3.324946, 9.901762], [4.961671, 4.962569, 11.577118], [3.309961, 6.611755, 0.004553], [4.961671, 8.260942, 1.652788], [3.304327, 6.611755, 3.308422], [4.95676, 8.265852, 4.960856], [3.313796, 6.611755, 6.614953], [4.95676, 8.265852, 8.26905], [3.304327, 6.611755, 9.921483], [4.961671, 8.260942, 11.577118], [3.308304, 9.914308, 0.004553], [4.973547, 11.56467, 1.662038], [3.324048, 9.898564, 3.328144], [4.961671, 11.57392, 4.965766], [3.304327, 9.918286, 6.614953], [4.961671, 11.57392, 8.264139], [3.324048, 9.898564, 9.901762], [4.973547, 11.56467, 11.567868], [6.610857, 0.001355, 0.004553], [8.248168, 1.65884, 1.662038], [6.610857, 0.001355, 3.314057], [8.260044, 1.64959, 4.965766], [6.610857, 0.001355, 6.614953], [8.260044, 1.64959, 8.264139], [6.610857, 0.001355, 9.915849], [8.248168, 1.65884, 11.567868], [6.610857, 3.310859, 0.004553], [8.260044, 4.962569, 1.652788], [6.610857, 3.305225, 3.308422], [8.264954, 4.957658, 4.960856], [6.610857, 3.314694, 6.614953], [8.264954, 4.957658, 8.26905], [6.610857, 3.305225, 9.921483], [8.260044, 4.962569, 11.577118], [6.610857, 6.611755, 0.004553], [8.260044, 8.260942, 1.652788], [6.610857, 6.611755, 3.317892], [8.264954, 8.265852, 4.960856], [6.610857, 6.611755, 6.614953], [8.264954, 8.265852, 8.26905], [6.610857, 6.611755, 9.912014], [8.260044, 8.260942, 11.577118], [6.610857, 9.912651, 0.004553], [8.248168, 11.56467, 1.662038], [6.610857, 9.918286, 3.308422], [8.260044, 11.57392, 4.965766], [6.610857, 9.908816, 6.614953], [8.260044, 11.57392, 8.264139], [6.610857, 9.918286, 9.921483], [8.248168, 11.56467, 11.567868], [9.863883, 0.001355, 0.004553], [11.503248, 1.719365, 1.722562], [9.91341, 0.001355, 3.3124], [11.563772, 1.65884, 4.977642], [9.911753, 0.001355, 6.614953], [11.563772, 1.65884, 8.252263], [9.91341, 0.001355, 9.917506], [11.503248, 1.719365, 11.507343], [9.91341, 3.309202, 0.004553], [11.563772, 4.974445, 1.662038], [9.897666, 3.324946, 3.328144], [11.573022, 4.962569, 4.965766], [9.917388, 3.305225, 6.614953], [11.573022, 4.962569, 8.264139], [9.897666, 3.324946, 9.901762], [11.563772, 4.974445, 11.567868], [9.911753, 6.611755, 0.004553], [11.563772, 8.249066, 1.662038], [9.917388, 6.611755, 3.308422], [11.573022, 8.260942, 4.965766], [9.907918, 6.611755, 6.614953], [11.573022, 8.260942, 8.264139], [9.917388, 6.611755, 9.921483], [11.563772, 8.249066, 11.567868], [9.91341, 9.914308, 0.004553], [11.503248, 11.504146, 1.722562], [9.897666, 9.898564, 3.328144], [11.563772, 11.56467, 4.977642], [9.917388, 9.918286, 6.614953], [11.563772, 11.56467, 8.252263], [9.897666, 9.898564, 9.901762], [11.503248, 11.504146, 11.507343]]}}, {"cell": "clean Σ11(332) tilt boundary", "k_mesh": [4, 6, 1], "energy_eV": -795537.3763485311, "stress_GPa": [[-1.1712, 0.0, -0.0], [0.0, -0.2354, -0.0], [-0.0, -0.0, 0.5971]], "total_site_moment_bohr_magnetons": 0.0, "start_made_by": "relaxation in the learned potential PET-OMat", "start_angstrom": {"symbols": ["Ta", "Ta", "Ta", "Ta", "Ta", "Ta", "Ta", "Ta", "Ta", "Ta", "Ta", "Ta", "Ta", "Ta", "Ta", "Ta", "Ta", "Ta", "Ta", "Ta", "Ta", "Ta", "Ta", "Ta", "Ta", "Ta", "Ta", "Ta", "Ta", "Ta", "Ta", "Ta", "Ta", "Ta", "Ta", "Ta", "Ta", "Ta", "Ta", "Ta", "Ta", "Ta", "Ta", "Ta", "Ta", "Ta", "Ta", "Ta", "Ta", "Ta", "Ta", "Ta", "Ta", "Ta", "Ta", "Ta", "Ta", "Ta", "Ta", "Ta", "Ta", "Ta", "Ta", "Ta", "Ta", "Ta", "Ta", "Ta", "Ta", "Ta", "Ta", "Ta", "Ta", "Ta", "Ta", "Ta", "Ta", "Ta", "Ta", "Ta"], "cell": [[9.348517, -0.0, 0.0], [0.0, 5.481054, 0.0], [0.0, 0.0, 28.438871]], "positions": [[5.85317, 3.288017, 21.998238], [8.190299, 1.697845, 22.157247], [5.85317, 0.303761, 23.309575], [8.190299, 4.204985, 23.75922], [5.85317, 2.772866, 24.645534], [8.190299, 1.244891, 25.220324], [5.85317, 5.255271, 26.006333], [8.190299, 3.755041, 26.669525], [5.85317, 2.259734, 27.398179], [8.190299, 0.774273, 28.089296], [1.178911, 4.753083, 0.368578], [3.51604, 3.267622, 1.059695], [1.178911, 1.772315, 1.788349], [3.51604, 0.272085, 2.45154], [1.178911, 4.282465, 3.23755], [3.51604, 2.75449, 3.81234], [1.178911, 1.322371, 4.698653], [3.51604, 5.223596, 5.148298], [1.178911, 3.829511, 6.300626], [3.51604, 2.239339, 6.459635], [5.85317, 0.54749, 20.679071], [3.51604, 4.438372, 20.520062], [5.85317, 3.044288, 19.367734], [3.51604, 1.464458, 18.918089], [5.85317, 0.032339, 18.031776], [3.51604, 3.985418, 17.456985], [5.85317, 2.514744, 16.670976], [3.51604, 1.014514, 16.007784], [5.85317, 5.000261, 15.27913], [3.51604, 3.5148, 14.588013], [5.85317, 2.012556, 13.86986], [3.51604, 0.527095, 13.178743], [5.85317, 4.512842, 12.450089], [3.51604, 3.012612, 11.786898], [5.85317, 1.541938, 11.000888], [3.51604, 5.495017, 10.426098], [5.85317, 4.062898, 9.539785], [3.51604, 2.483068, 9.09014], [5.85317, 1.088984, 7.937812], [3.51604, 4.979866, 7.778803], [1.178911, 3.288017, 21.998238], [3.51604, 1.697845, 22.157247], [1.178911, 0.303761, 23.309575], [3.51604, 4.204985, 23.75922], [1.178911, 2.772866, 24.645534], [3.51604, 1.244891, 25.220324], [1.178911, 5.255271, 26.006333], [3.51604, 3.755041, 26.669525], [1.178911, 2.259734, 27.398179], [3.51604, 0.774273, 28.089296], [5.85317, 4.753083, 0.368578], [8.190299, 3.267622, 1.059695], [5.85317, 1.772315, 1.788349], [8.190299, 0.272085, 2.45154], [5.85317, 4.282465, 3.23755], [8.190299, 2.75449, 3.81234], [5.85317, 1.322371, 4.698653], [8.190299, 5.223596, 5.148298], [5.85317, 3.829511, 6.300626], [8.190299, 2.239339, 6.459635], [1.178911, 0.54749, 20.679071], [8.190299, 4.438372, 20.520062], [1.178911, 3.044288, 19.367734], [8.190299, 1.464458, 18.918089], [1.178911, 0.032339, 18.031776], [8.190299, 3.985418, 17.456985], [1.178911, 2.514744, 16.670976], [8.190299, 1.014514, 16.007784], [1.178911, 5.000261, 15.27913], [8.190299, 3.5148, 14.588013], [1.178911, 2.012556, 13.86986], [8.190299, 0.527095, 13.178743], [1.178911, 4.512842, 12.450089], [8.190299, 3.012612, 11.786898], [1.178911, 1.541938, 11.000888], [8.190299, 5.495017, 10.426098], [1.178911, 4.062898, 9.539785], [8.190299, 2.483068, 9.09014], [1.178911, 1.088984, 7.937812], [8.190299, 4.979866, 7.778803]]}, "relaxed_by_dft_angstrom": {"symbols": ["Ta", "Ta", "Ta", "Ta", "Ta", "Ta", "Ta", "Ta", "Ta", "Ta", "Ta", "Ta", "Ta", "Ta", "Ta", "Ta", "Ta", "Ta", "Ta", "Ta", "Ta", "Ta", "Ta", "Ta", "Ta", "Ta", "Ta", "Ta", "Ta", "Ta", "Ta", "Ta", "Ta", "Ta", "Ta", "Ta", "Ta", "Ta", "Ta", "Ta", "Ta", "Ta", "Ta", "Ta", "Ta", "Ta", "Ta", "Ta", "Ta", "Ta", "Ta", "Ta", "Ta", "Ta", "Ta", "Ta", "Ta", "Ta", "Ta", "Ta", "Ta", "Ta", "Ta", "Ta", "Ta", "Ta", "Ta", "Ta", "Ta", "Ta", "Ta", "Ta", "Ta", "Ta", "Ta", "Ta", "Ta", "Ta", "Ta", "Ta"], "cell": [[9.348517, 0.0, 0.0], [0.0, 5.481054, 0.0], [0.0, 0.0, 28.438871]], "positions": [[5.85317, 3.276907, 22.007312], [8.190299, 1.690925, 22.125969], [5.85317, 0.286751, 23.280063], [8.190299, 4.209502, 23.778379], [5.85317, 2.76092, 24.634595], [8.190299, 1.24872, 25.24678], [5.85317, 5.25203, 25.992654], [8.190299, 3.761861, 26.69059], [5.85317, 2.259478, 27.392755], [8.190299, 0.776285, 28.102519], [1.178911, 4.751072, 0.355355], [3.51604, 3.267878, 1.065118], [1.178911, 1.765496, 1.767283], [3.51604, 0.275326, 2.46522], [1.178911, 4.278636, 3.211094], [3.51604, 2.766436, 3.823278], [1.178911, 1.317854, 4.679494], [3.51604, 5.240605, 5.17781], [1.178911, 3.836431, 6.331905], [3.51604, 2.250449, 6.450561], [5.85317, 0.53638, 20.669997], [3.51604, 4.431452, 20.55134], [5.85317, 3.027278, 19.397246], [3.51604, 1.468975, 18.89893], [5.85317, 0.020393, 18.042714], [3.51604, 3.989247, 17.430529], [5.85317, 2.511503, 16.684655], [3.51604, 1.021334, 15.986719], [5.85317, 5.000005, 15.284554], [3.51604, 3.516812, 14.57479], [5.85317, 2.010545, 13.883083], [3.51604, 0.527351, 13.17332], [5.85317, 4.506023, 12.471155], [3.51604, 3.015853, 11.773218], [5.85317, 1.538109, 11.027344], [3.51604, 5.506963, 10.41516], [5.85317, 4.058381, 9.558944], [3.51604, 2.500078, 9.060628], [5.85317, 1.095904, 7.906533], [3.51604, 4.990976, 7.787877], [1.178911, 3.276907, 22.007312], [3.51604, 1.690925, 22.125969], [1.178911, 0.286751, 23.280063], [3.51604, 4.209502, 23.778379], [1.178911, 2.76092, 24.634595], [3.51604, 1.24872, 25.24678], [1.178911, 5.25203, 25.992654], [3.51604, 3.761861, 26.69059], [1.178911, 2.259478, 27.392755], [3.51604, 0.776285, 28.102519], [5.85317, 4.751072, 0.355355], [8.190299, 3.267878, 1.065118], [5.85317, 1.765496, 1.767283], [8.190299, 0.275326, 2.46522], [5.85317, 4.278636, 3.211094], [8.190299, 2.766436, 3.823278], [5.85317, 1.317854, 4.679494], [8.190299, 5.240605, 5.17781], [5.85317, 3.836431, 6.331905], [8.190299, 2.250449, 6.450561], [1.178911, 0.53638, 20.669997], [8.190299, 4.431452, 20.55134], [1.178911, 3.027278, 19.397246], [8.190299, 1.468975, 18.89893], [1.178911, 0.020393, 18.042714], [8.190299, 3.989247, 17.430529], [1.178911, 2.511503, 16.684655], [8.190299, 1.021334, 15.986719], [1.178911, 5.000005, 15.284554], [8.190299, 3.516812, 14.57479], [1.178911, 2.010545, 13.883083], [8.190299, 0.527351, 13.17332], [1.178911, 4.506023, 12.471155], [8.190299, 3.015853, 11.773218], [1.178911, 1.538109, 11.027344], [8.190299, 5.506963, 10.41516], [1.178911, 4.058381, 9.558944], [8.190299, 2.500078, 9.060628], [1.178911, 1.095904, 7.906533], [8.190299, 4.990976, 7.787877]]}}, {"cell": "Σ11(332) tilt boundary with one Ba", "site": "in place of one Ta, with the grains slid, 12 neighbours at 2.98–3.46 Å and the next at 3.86", "energy_from_the_grain_eV": -1.273, "k_mesh": [4, 6, 1], "energy_eV": -791554.0302232228, "stress_GPa": [[-2.5556, -0.0, -0.0], [-0.0, -1.8446, 0.3501], [-0.0, 0.3501, -2.2879]], "total_site_moment_bohr_magnetons": 0.0, "start_made_by": "relaxation in the learned potential PET-OMat", "start_angstrom": {"symbols": ["Ta", "Ta", "Ta", "Ta", "Ta", "Ta", "Ta", "Ta", "Ta", "Ta", "Ta", "Ta", "Ta", "Ta", "Ta", "Ta", "Ta", "Ta", "Ta", "Ta", "Ta", "Ta", "Ta", "Ta", "Ta", "Ta", "Ta", "Ta", "Ta", "Ta", "Ta", "Ta", "Ta", "Ta", "Ta", "Ta", "Ta", "Ta", "Ta", "Ta", "Ta", "Ta", "Ta", "Ta", "Ta", "Ta", "Ta", "Ta", "Ta", "Ta", "Ta", "Ta", "Ta", "Ta", "Ta", "Ta", "Ta", "Ta", "Ta", "Ta", "Ta", "Ta", "Ta", "Ta", "Ta", "Ta", "Ta", "Ta", "Ta", "Ta", "Ta", "Ta", "Ta", "Ta", "Ba", "Ta", "Ta", "Ta", "Ta", "Ta"], "cell": [[9.348517, 0.0, 0.0], [0.0, 5.481054, 0.0], [0.0, 0.0, 28.438871]], "positions": [[5.85687, 2.980121, 22.275885], [8.193028, 1.412259, 21.759742], [5.85687, 0.496526, 23.532901], [8.193985, 4.408142, 23.362165], [5.85687, 3.314418, 24.866045], [8.194148, 1.743593, 24.979099], [5.85687, 5.855371, 26.154384], [8.193857, 4.283453, 26.586941], [5.85687, 2.850666, 27.483932], [8.192828, 1.320627, 28.041847], [1.182612, 5.335046, 0.377119], [3.521021, 3.836371, 1.033162], [1.182612, 2.34079, 1.742371], [3.523219, 0.863777, 2.455509], [1.182612, 4.838861, 3.120784], [3.532722, 3.375464, 3.852431], [1.182612, 1.855379, 4.519253], [3.534863, 5.879911, 5.264626], [1.182612, 4.374733, 5.972304], [3.521044, 2.883812, 6.594045], [5.85687, -0.037855, 20.923768], [3.52082, 3.924414, 20.381587], [5.85687, 2.436209, 19.610312], [3.522787, 0.953977, 18.899456], [5.85687, -0.558044, 18.205188], [3.53183, 3.445967, 17.488375], [5.85687, 1.938812, 16.806089], [3.535473, 0.455581, 16.097333], [5.85687, 4.43594, 15.399], [3.521183, 2.930289, 14.736786], [5.85687, 1.454089, 13.91772], [3.542103, -0.118278, 13.37681], [5.85687, 3.971707, 12.436902], [3.665249, 2.337608, 12.086614], [5.85687, 0.884111, 10.690112], [3.501455, 4.749832, 10.666282], [5.85687, 3.929454, 8.972032], [3.652138, 2.321029, 9.2245], [5.85687, 1.417869, 7.421354], [3.546254, 5.330097, 7.978232], [1.182612, 2.978065, 22.275812], [3.520712, 1.412259, 21.759742], [1.182612, 0.495598, 23.532903], [3.519755, 4.408142, 23.362165], [1.182612, 3.314014, 24.865979], [3.519592, 1.743593, 24.979099], [1.182612, 5.854373, 26.154543], [3.519883, 4.283453, 26.586941], [1.182612, 2.848646, 27.484103], [3.520912, 1.320627, 28.041847], [5.85687, 5.337169, 0.377094], [8.192719, 3.836371, 1.033162], [5.85687, 2.343914, 1.743474], [8.190521, 0.863777, 2.455509], [5.85687, 4.846742, 3.131487], [8.181018, 3.375464, 3.852431], [5.85687, 1.866463, 4.544915], [8.178877, 5.879911, 5.264626], [5.85687, 4.386012, 5.996915], [8.192696, 2.883812, 6.594045], [1.182612, -0.040059, 20.924037], [8.19292, 3.924414, 20.381587], [1.182612, 2.433561, 19.611087], [8.190953, 0.953977, 18.899456], [1.182612, -0.565705, 18.214966], [8.18191, 3.445967, 17.488375], [1.182612, 1.927172, 16.830389], [8.178267, 0.455581, 16.097333], [1.182612, 4.426773, 15.418043], [8.192557, 2.930289, 14.736786], [1.182612, 1.432896, 14.045131], [8.171637, -0.118278, 13.37681], [1.182612, 3.963921, 12.664968], [8.048491, 2.337608, 12.086614], [1.182612, 1.270815, 10.711026], [8.212285, 4.749832, 10.666282], [1.182612, 3.936152, 8.727526], [8.061603, 2.321029, 9.2245], [1.182612, 1.391673, 7.293903], [8.167486, 5.330097, 7.978232]]}, "relaxed_by_dft_angstrom": {"symbols": ["Ta", "Ta", "Ta", "Ta", "Ta", "Ta", "Ta", "Ta", "Ta", "Ta", "Ta", "Ta", "Ta", "Ta", "Ta", "Ta", "Ta", "Ta", "Ta", "Ta", "Ta", "Ta", "Ta", "Ta", "Ta", "Ta", "Ta", "Ta", "Ta", "Ta", "Ta", "Ta", "Ta", "Ta", "Ta", "Ta", "Ta", "Ta", "Ta", "Ta", "Ta", "Ta", "Ta", "Ta", "Ta", "Ta", "Ta", "Ta", "Ta", "Ta", "Ta", "Ta", "Ta", "Ta", "Ta", "Ta", "Ta", "Ta", "Ta", "Ta", "Ta", "Ta", "Ta", "Ta", "Ta", "Ta", "Ta", "Ta", "Ta", "Ta", "Ta", "Ta", "Ta", "Ta", "Ba", "Ta", "Ta", "Ta", "Ta", "Ta"], "cell": [[9.348517, 0.0, 0.0], [0.0, 5.481054, 0.0], [0.0, 0.0, 28.438871]], "positions": [[5.85687, 2.978097, 22.287074], [8.193083, 1.425139, 21.776547], [5.85687, 0.498639, 23.555864], [8.1934, 4.399212, 23.378684], [5.85687, 3.290757, 24.869457], [8.193098, 1.707773, 24.956811], [5.85687, 5.817179, 26.140287], [8.193411, 4.262713, 26.583402], [5.85687, 2.824649, 27.466128], [8.19364, 1.314044, 28.054229], [1.182612, 5.320237, 0.370615], [3.51965, 3.838444, 1.046929], [1.182612, 2.340243, 1.751113], [3.523927, 0.86354, 2.451669], [1.182612, 4.840398, 3.129895], [3.532398, 3.360314, 3.848583], [1.182612, 1.850773, 4.51779], [3.536663, 5.858083, 5.236328], [1.182612, 4.36053, 5.924311], [3.537609, 2.871253, 6.611099], [5.85687, -0.032177, 20.943719], [3.519378, 3.938514, 20.330634], [5.85687, 2.452758, 19.591861], [3.522449, 0.957694, 18.902577], [5.85687, -0.545653, 18.201464], [3.530676, 3.446098, 17.506732], [5.85687, 1.941599, 16.80476], [3.536137, 0.452774, 16.115353], [5.85687, 4.432569, 15.398403], [3.536812, 2.936405, 14.741414], [5.85687, 1.450783, 13.914332], [3.545759, -0.092865, 13.374626], [5.85687, 3.968806, 12.383761], [3.624306, 2.361867, 12.094681], [5.85687, 0.942893, 10.683748], [3.48513, 4.753615, 10.669792], [5.85687, 3.910892, 9.014916], [3.609832, 2.310748, 9.251601], [5.85687, 1.394298, 7.454285], [3.54362, 5.330405, 7.971825], [1.182612, 2.976356, 22.286152], [3.520657, 1.425139, 21.776547], [1.182612, 0.497832, 23.55178], [3.52034, 4.399212, 23.378684], [1.182612, 3.280348, 24.868921], [3.520642, 1.707773, 24.956811], [1.182612, 5.814682, 26.13706], [3.52033, 4.262713, 26.583402], [1.182612, 2.819906, 27.464329], [3.5201, 1.314044, 28.054229], [5.85687, 5.325658, 0.373142], [8.19409, 3.838444, 1.046929], [5.85687, 2.344901, 1.755338], [8.189813, 0.86354, 2.451669], [5.85687, 4.845409, 3.147697], [8.181342, 3.360314, 3.848583], [5.85687, 1.862683, 4.554038], [8.177078, 5.858083, 5.236328], [5.85687, 4.366324, 5.965707], [8.176131, 2.871253, 6.611099], [1.182612, -0.03693, 20.941378], [8.194363, 3.938514, 20.330634], [1.182612, 2.447793, 19.590639], [8.191291, 0.957694, 18.902577], [1.182612, -0.549042, 18.213729], [8.183065, 3.446098, 17.506732], [1.182612, 1.93076, 16.833502], [8.177604, 0.452774, 16.115353], [1.182612, 4.428588, 15.425321], [8.176928, 2.936405, 14.741414], [1.182612, 1.462474, 14.034653], [8.167982, -0.092865, 13.374626], [1.182612, 4.040145, 12.641546], [8.089435, 2.361867, 12.094681], [1.182612, 1.350296, 10.686844], [8.22861, 4.753615, 10.669792], [1.182612, 3.995336, 8.708461], [8.103908, 2.310748, 9.251601], [1.182612, 1.404919, 7.315793], [8.17012, 5.330405, 7.971825]]}}, {"cell": "Σ11(332) tilt boundary with one Ba", "site": "in place of one Ta, with the grains slid, 14 neighbours at 2.97–3.67 Å and the next at 4.05", "energy_from_the_grain_eV": -1.132, "k_mesh": [4, 6, 1], "energy_eV": -791553.863124565, "stress_GPa": [[-2.6554, -0.0, -0.0], [-0.0, -1.987, -0.0306], [-0.0, -0.0306, -2.5242]], "total_site_moment_bohr_magnetons": 0.0, "start_made_by": "relaxation in the learned potential PET-OMat", "start_angstrom": {"symbols": ["Ta", "Ta", "Ta", "Ta", "Ta", "Ta", "Ta", "Ta", "Ta", "Ta", "Ta", "Ta", "Ba", "Ta", "Ta", "Ta", "Ta", "Ta", "Ta", "Ta", "Ta", "Ta", "Ta", "Ta", "Ta", "Ta", "Ta", "Ta", "Ta", "Ta", "Ta", "Ta", "Ta", "Ta", "Ta", "Ta", "Ta", "Ta", "Ta", "Ta", "Ta", "Ta", "Ta", "Ta", "Ta", "Ta", "Ta", "Ta", "Ta", "Ta", "Ta", "Ta", "Ta", "Ta", "Ta", "Ta", "Ta", "Ta", "Ta", "Ta", "Ta", "Ta", "Ta", "Ta", "Ta", "Ta", "Ta", "Ta", "Ta", "Ta", "Ta", "Ta", "Ta", "Ta", "Ta", "Ta", "Ta", "Ta", "Ta", "Ta"], "cell": [[9.348517, 0.0, 0.0], [0.0, 5.481054, 0.0], [0.0, 0.0, 28.438871]], "positions": [[5.856873, 2.50333, 21.687639], [8.195579, 1.006022, 22.300936], [5.856873, -0.496175, 23.032645], [8.191457, 3.515851, 23.761656], [5.856873, 2.012238, 24.430862], [8.175271, 0.528101, 25.155157], [5.856873, 4.500254, 25.824608], [8.206312, 3.008344, 26.554064], [5.856873, 1.538429, 27.270339], [8.244439, -0.033019, 27.872406], [1.182615, 3.9711, 0.207549], [3.992724, 2.350295, 0.790128], [1.182615, 1.323026, 1.974439], [3.45603, -0.748848, 2.159973], [1.182615, 3.924196, 4.092239], [3.55685, 2.257025, 3.600213], [1.182615, 1.309717, 5.461947], [3.575149, 5.263421, 4.887953], [1.182615, 4.306608, 6.926043], [3.518187, 2.810495, 6.219858], [5.856873, 0.019567, 20.3256], [3.51963, 3.980225, 20.933373], [5.856873, 3.02723, 19.037654], [3.519944, 1.474309, 19.434426], [5.856873, 0.536906, 17.727076], [3.519448, 4.446404, 17.847994], [5.856873, 3.301849, 16.417499], [3.519491, 1.72543, 16.252123], [5.856873, 5.808997, 15.115791], [3.519526, 4.233393, 14.66566], [5.856873, 2.794721, 13.800512], [3.520676, 1.268326, 13.225785], [5.856873, 5.273846, 12.464275], [3.519935, 3.781013, 11.783323], [5.856873, 2.283923, 11.094649], [3.521825, 6.289464, 10.375155], [5.856873, 4.777524, 9.696003], [3.532461, 3.311226, 8.958456], [5.856873, 1.800237, 8.245504], [3.52987, 5.800831, 7.605179], [1.182615, 2.504501, 21.692889], [3.518168, 1.006022, 22.300936], [1.182615, -0.501786, 23.027568], [3.52229, 3.515851, 23.761656], [1.182615, 1.98971, 24.435749], [3.538476, 0.528101, 25.155157], [1.182615, 4.496518, 25.855264], [3.507435, 3.008344, 26.554064], [1.182615, 1.502877, 27.20532], [3.469308, -0.033019, 27.872406], [5.856873, 4.32994, 0.339814], [7.721023, 2.350295, 0.790128], [5.856873, 0.840348, 2.513909], [8.257717, -0.748848, 2.159973], [5.856873, 3.780813, 3.795502], [8.156897, 2.257025, 3.600213], [5.856873, 1.325035, 5.406814], [8.138598, 5.263421, 4.887953], [5.856873, 4.303518, 6.898228], [8.19556, 2.810495, 6.219858], [1.182615, 0.018592, 20.327319], [8.194117, 3.980225, 20.933373], [1.182615, 3.026766, 19.037477], [8.193802, 1.474309, 19.434426], [1.182615, 0.53741, 17.727758], [8.194299, 4.446404, 17.847994], [1.182615, 3.302054, 16.416664], [8.194256, 1.72543, 16.252123], [1.182615, 5.808785, 15.115617], [8.194221, 4.233393, 14.66566], [1.182615, 2.793457, 13.798163], [8.193071, 1.268326, 13.225785], [1.182615, 5.273748, 12.462647], [8.193812, 3.781013, 11.783323], [1.182615, 2.281786, 11.092673], [8.191922, 6.289464, 10.375155], [1.182615, 4.772406, 9.698873], [8.181286, 3.311226, 8.958456], [1.182615, 1.798228, 8.257478], [8.183877, 5.800831, 7.605179]]}, "relaxed_by_dft_angstrom": {"symbols": ["Ta", "Ta", "Ta", "Ta", "Ta", "Ta", "Ta", "Ta", "Ta", "Ta", "Ta", "Ta", "Ba", "Ta", "Ta", "Ta", "Ta", "Ta", "Ta", "Ta", "Ta", "Ta", "Ta", "Ta", "Ta", "Ta", "Ta", "Ta", "Ta", "Ta", "Ta", "Ta", "Ta", "Ta", "Ta", "Ta", "Ta", "Ta", "Ta", "Ta", "Ta", "Ta", "Ta", "Ta", "Ta", "Ta", "Ta", "Ta", "Ta", "Ta", "Ta", "Ta", "Ta", "Ta", "Ta", "Ta", "Ta", "Ta", "Ta", "Ta", "Ta", "Ta", "Ta", "Ta", "Ta", "Ta", "Ta", "Ta", "Ta", "Ta", "Ta", "Ta", "Ta", "Ta", "Ta", "Ta", "Ta", "Ta", "Ta", "Ta"], "cell": [[9.348517, 0.0, 0.0], [0.0, 5.481054, 0.0], [0.0, 0.0, 28.438871]], "positions": [[5.856873, 2.51406, 21.66447], [8.197852, 1.025511, 22.356191], [5.856873, -0.47147, 23.053976], [8.19432, 3.523548, 23.756923], [5.856873, 2.038734, 24.443566], [8.177785, 0.537335, 25.137574], [5.856873, 4.520111, 25.828926], [8.198208, 3.019732, 26.529064], [5.856873, 1.539283, 27.267495], [8.220859, -0.019109, 27.884902], [1.182615, 4.011774, 0.221018], [3.984164, 2.384188, 0.791372], [1.182615, 1.363736, 1.94555], [3.425159, -0.752711, 2.173182], [1.182615, 3.954395, 4.110596], [3.498132, 2.216069, 3.59182], [1.182615, 1.32628, 5.502198], [3.575718, 5.236935, 4.862354], [1.182615, 4.292108, 6.90884], [3.528351, 2.791217, 6.21486], [5.856873, 0.021485, 20.324824], [3.518431, 3.994819, 20.929341], [5.856873, 3.030004, 18.982726], [3.519757, 1.476825, 19.469975], [5.856873, 0.539883, 17.724864], [3.519138, 4.438745, 17.848472], [5.856873, 3.289718, 16.404773], [3.520438, 1.705432, 16.289495], [5.856873, 5.785457, 15.143562], [3.52002, 4.233598, 14.661684], [5.856873, 2.784241, 13.805325], [3.520904, 1.272779, 13.208276], [5.856873, 5.276173, 12.458927], [3.520761, 3.784654, 11.779554], [5.856873, 2.288081, 11.069786], [3.525547, 6.280507, 10.37911], [5.856873, 4.781081, 9.683117], [3.537119, 3.293352, 8.982172], [5.856873, 1.785992, 8.276098], [3.528371, 5.785818, 7.595054], [1.182615, 2.511495, 21.676569], [3.515894, 1.025511, 22.356191], [1.182615, -0.475528, 23.057086], [3.519427, 3.523548, 23.756923], [1.182615, 2.01182, 24.440724], [3.535962, 0.537335, 25.137574], [1.182615, 4.511179, 25.878151], [3.515539, 3.019732, 26.529064], [1.182615, 1.506225, 27.225012], [3.492887, -0.019109, 27.884902], [5.856873, 4.309512, 0.3415], [7.729583, 2.384188, 0.791372], [5.856873, 0.850975, 2.500421], [8.288588, -0.752711, 2.173182], [5.856873, 3.73341, 3.701989], [8.215615, 2.216069, 3.59182], [5.856873, 1.314982, 5.403116], [8.138029, 5.236935, 4.862354], [5.856873, 4.283854, 6.850807], [8.185396, 2.791217, 6.21486], [1.182615, 0.018947, 20.328149], [8.195316, 3.994819, 20.929341], [1.182615, 3.030523, 18.982511], [8.19399, 1.476825, 19.469975], [1.182615, 0.536012, 17.727651], [8.194609, 4.438745, 17.848472], [1.182615, 3.28087, 16.399038], [8.193309, 1.705432, 16.289495], [1.182615, 5.785555, 15.143508], [8.193727, 4.233598, 14.661684], [1.182615, 2.77938, 13.801938], [8.192843, 1.272779, 13.208276], [1.182615, 5.272001, 12.461033], [8.192986, 3.784654, 11.779554], [1.182615, 2.282683, 11.077874], [8.1882, 6.280507, 10.37911], [1.182615, 4.775933, 9.696196], [8.176628, 3.293352, 8.982172], [1.182615, 1.789405, 8.309571], [8.185376, 5.785818, 7.595054]]}}, {"cell": "clean Σ5(310) tilt boundary", "k_mesh": [3, 3, 2], "energy_eV": -1073966.1591123475, "stress_GPa": [[4.445, -0.6152, -0.0], [-0.6152, 2.4712, -0.0], [-0.0, -0.0, -0.3537]], "total_site_moment_bohr_magnetons": 0.0, "start_made_by": "relaxation in the learned potential PET-OMat", "start_angstrom": {"symbols": ["Ta", "Ta", "Ta", "Ta", "Ta", "Ta", "Ta", "Ta", "Ta", "Ta", "Ta", "Ta", "Ta", "Ta", "Ta", "Ta", "Ta", "Ta", "Ta", "Ta", "Ta", "Ta", "Ta", "Ta", "Ta", "Ta", "Ta", "Ta", "Ta", "Ta", "Ta", "Ta", "Ta", "Ta", "Ta", "Ta", "Ta", "Ta", "Ta", "Ta", "Ta", "Ta", "Ta", "Ta", "Ta", "Ta", "Ta", "Ta", "Ta", "Ta", "Ta", "Ta", "Ta", "Ta", "Ta", "Ta", "Ta", "Ta", "Ta", "Ta", "Ta", "Ta", "Ta", "Ta", "Ta", "Ta", "Ta", "Ta", "Ta", "Ta", "Ta", "Ta", "Ta", "Ta", "Ta", "Ta", "Ta", "Ta", "Ta", "Ta", "Ta", "Ta", "Ta", "Ta", "Ta", "Ta", "Ta", "Ta", "Ta", "Ta", "Ta", "Ta", "Ta", "Ta", "Ta", "Ta", "Ta", "Ta", "Ta", "Ta", "Ta", "Ta", "Ta", "Ta", "Ta", "Ta", "Ta", "Ta"], "cell": [[9.9156, 0.0, 0.0], [0.0, 10.45196, 0.0], [0.0, 0.0, 19.384134]], "positions": [[1.905677, 3.169323, 15.113275], [3.270764, 1.072866, 16.340495], [3.306898, 4.195458, 17.277204], [1.675744, 2.128927, 18.342843], [9.922451, 0.007897, 19.390489], [3.295758, 3.112848, 1.054], [1.664604, 1.046316, 2.11964], [1.700738, 4.168909, 3.056348], [3.065825, 2.072451, 4.283569], [1.079377, 0.556333, 13.975636], [4.097064, 3.685856, 12.748415], [2.480598, 1.582468, 11.811707], [2.502044, 4.741917, 10.746067], [0.833151, 2.620887, 9.698422], [2.469458, 0.499858, 8.650776], [2.490904, 3.659306, 7.585136], [0.874438, 1.555919, 6.648428], [3.892125, 4.685441, 5.421208], [3.558277, 8.395303, 15.113275], [4.923364, 6.298846, 16.340495], [4.959498, 9.421438, 17.277204], [3.328344, 7.354907, 18.342843], [1.659451, 5.233877, 19.390489], [4.948358, 8.338828, 1.054], [3.317204, 6.272296, 2.11964], [3.353338, 9.394889, 3.056348], [4.718425, 7.298431, 4.283569], [2.731977, 5.782313, 13.975636], [5.749664, 8.911836, 12.748415], [4.133198, 6.808448, 11.811707], [4.154644, 9.967897, 10.746067], [2.485751, 7.846867, 9.698422], [4.122058, 5.725838, 8.650776], [4.143504, 8.885286, 7.585136], [2.527038, 6.781899, 6.648428], [5.544725, 9.911421, 5.421208], [5.210877, 3.169323, 15.113275], [6.575964, 1.072866, 16.340495], [6.612098, 4.195458, 17.277204], [4.980944, 2.128927, 18.342843], [3.312051, 0.007897, 19.390489], [6.600958, 3.112848, 1.054], [4.969804, 1.046316, 2.11964], [5.005938, 4.168909, 3.056348], [6.371025, 2.072451, 4.283569], [4.384577, 0.556333, 13.975636], [7.402264, 3.685856, 12.748415], [5.785798, 1.582468, 11.811707], [5.807244, 4.741917, 10.746067], [4.138351, 2.620887, 9.698422], [5.774658, 0.499858, 8.650776], [5.796104, 3.659306, 7.585136], [4.179638, 1.555919, 6.648428], [7.197325, 4.685441, 5.421208], [6.863477, 8.395303, 15.113275], [8.228564, 6.298846, 16.340495], [8.264698, 9.421438, 17.277204], [6.633544, 7.354907, 18.342843], [4.964651, 5.233877, 19.390489], [8.253558, 8.338828, 1.054], [6.622404, 6.272296, 2.11964], [6.658538, 9.394889, 3.056348], [8.023625, 7.298431, 4.283569], [6.037177, 5.782313, 13.975636], [9.054864, 8.911836, 12.748415], [7.438398, 6.808448, 11.811707], [7.459844, 9.967897, 10.746067], [5.790951, 7.846867, 9.698422], [7.427258, 5.725838, 8.650776], [7.448704, 8.885286, 7.585136], [5.832238, 6.781899, 6.648428], [8.849925, 9.911421, 5.421208], [8.516077, 3.169323, 15.113275], [9.881164, 1.072866, 16.340495], [9.917298, 4.195458, 17.277204], [8.286144, 2.128927, 18.342843], [6.617251, 0.007897, 19.390489], [9.906158, 3.112848, 1.054], [8.275004, 1.046316, 2.11964], [8.311138, 4.168909, 3.056348], [9.676225, 2.072451, 4.283569], [7.689777, 0.556333, 13.975636], [0.791864, 3.685856, 12.748415], [9.090998, 1.582468, 11.811707], [9.112444, 4.741917, 10.746067], [7.443551, 2.620887, 9.698422], [9.079858, 0.499858, 8.650776], [9.101304, 3.659306, 7.585136], [7.484838, 1.555919, 6.648428], [0.586925, 4.685441, 5.421208], [0.253077, 8.395303, 15.113275], [1.618164, 6.298846, 16.340495], [1.654298, 9.421438, 17.277204], [0.023144, 7.354907, 18.342843], [8.269851, 5.233877, 19.390489], [1.643158, 8.338828, 1.054], [9.927604, 6.272296, 2.11964], [0.048138, 9.394889, 3.056348], [1.413225, 7.298431, 4.283569], [9.342377, 5.782313, 13.975636], [2.444464, 8.911836, 12.748415], [0.827998, 6.808448, 11.811707], [0.849444, 9.967897, 10.746067], [9.096151, 7.846867, 9.698422], [0.816858, 5.725838, 8.650776], [0.838304, 8.885286, 7.585136], [9.137438, 6.781899, 6.648428], [2.239525, 9.911421, 5.421208]]}, "relaxed_by_dft_angstrom": {"symbols": ["Ta", "Ta", "Ta", "Ta", "Ta", "Ta", "Ta", "Ta", "Ta", "Ta", "Ta", "Ta", "Ta", "Ta", "Ta", "Ta", "Ta", "Ta", "Ta", "Ta", "Ta", "Ta", "Ta", "Ta", "Ta", "Ta", "Ta", "Ta", "Ta", "Ta", "Ta", "Ta", "Ta", "Ta", "Ta", "Ta", "Ta", "Ta", "Ta", "Ta", "Ta", "Ta", "Ta", "Ta", "Ta", "Ta", "Ta", "Ta", "Ta", "Ta", "Ta", "Ta", "Ta", "Ta", "Ta", "Ta", "Ta", "Ta", "Ta", "Ta", "Ta", "Ta", "Ta", "Ta", "Ta", "Ta", "Ta", "Ta", "Ta", "Ta", "Ta", "Ta", "Ta", "Ta", "Ta", "Ta", "Ta", "Ta", "Ta", "Ta", "Ta", "Ta", "Ta", "Ta", "Ta", "Ta", "Ta", "Ta", "Ta", "Ta", "Ta", "Ta", "Ta", "Ta", "Ta", "Ta", "Ta", "Ta", "Ta", "Ta", "Ta", "Ta", "Ta", "Ta", "Ta", "Ta", "Ta", "Ta"], "cell": [[9.9156, 0.0, 0.0], [0.0, 10.45196, 0.0], [0.0, 0.0, 19.384134]], "positions": [[1.894236, 3.07881, 15.076923], [3.283706, 1.064273, 16.367725], [3.313852, 4.16955, 17.258926], [1.668382, 2.124021, 18.364263], [9.922451, 0.007897, 19.390489], [3.30312, 3.117753, 1.03258], [1.65765, 1.072225, 2.137918], [1.687796, 4.177501, 3.029118], [3.077266, 2.162964, 4.31992], [1.067936, 0.46582, 14.011987], [4.110006, 3.677263, 12.721185], [2.487552, 1.55656, 11.829985], [2.494682, 4.737011, 10.724647], [0.833151, 2.620887, 9.698422], [2.47682, 0.504763, 8.672196], [2.48395, 3.685215, 7.566859], [0.861496, 1.564511, 6.675658], [3.903566, 4.775954, 5.384856], [3.546836, 8.30479, 15.076923], [4.936306, 6.290253, 16.367725], [4.966452, 9.39553, 17.258926], [3.320982, 7.350001, 18.364263], [1.659451, 5.233877, 19.390489], [4.95572, 8.343733, 1.03258], [3.31025, 6.298205, 2.137918], [3.340396, 9.403481, 3.029118], [4.729866, 7.388944, 4.31992], [2.720536, 5.6918, 14.011987], [5.762606, 8.903243, 12.721185], [4.140152, 6.78254, 11.829985], [4.147282, 9.962991, 10.724647], [2.485751, 7.846867, 9.698422], [4.12942, 5.730743, 8.672196], [4.13655, 8.911195, 7.566859], [2.514096, 6.790491, 6.675658], [5.556166, 10.001934, 5.384856], [5.199436, 3.07881, 15.076923], [6.588906, 1.064273, 16.367725], [6.619052, 4.16955, 17.258926], [4.973582, 2.124021, 18.364263], [3.312051, 0.007897, 19.390489], [6.60832, 3.117753, 1.03258], [4.96285, 1.072225, 2.137918], [4.992996, 4.177501, 3.029118], [6.382466, 2.162964, 4.31992], [4.373136, 0.46582, 14.011987], [7.415206, 3.677263, 12.721185], [5.792752, 1.55656, 11.829985], [5.799882, 4.737011, 10.724647], [4.138351, 2.620887, 9.698422], [5.78202, 0.504763, 8.672196], [5.78915, 3.685215, 7.566859], [4.166696, 1.564511, 6.675658], [7.208766, 4.775954, 5.384856], [6.852036, 8.30479, 15.076923], [8.241506, 6.290253, 16.367725], [8.271652, 9.39553, 17.258926], [6.626182, 7.350001, 18.364263], [4.964651, 5.233877, 19.390489], [8.26092, 8.343733, 1.03258], [6.61545, 6.298205, 2.137918], [6.645596, 9.403481, 3.029118], [8.035066, 7.388944, 4.31992], [6.025736, 5.6918, 14.011987], [9.067806, 8.903243, 12.721185], [7.445352, 6.78254, 11.829985], [7.452482, 9.962991, 10.724647], [5.790951, 7.846867, 9.698422], [7.43462, 5.730743, 8.672196], [7.44175, 8.911195, 7.566859], [5.819296, 6.790491, 6.675658], [8.861366, 10.001934, 5.384856], [8.504636, 3.07881, 15.076923], [9.894106, 1.064273, 16.367725], [9.924252, 4.16955, 17.258926], [8.278782, 2.124021, 18.364263], [6.617251, 0.007897, 19.390489], [9.91352, 3.117753, 1.03258], [8.26805, 1.072225, 2.137918], [8.298196, 4.177501, 3.029118], [9.687666, 2.162964, 4.31992], [7.678336, 0.46582, 14.011987], [0.804806, 3.677263, 12.721185], [9.097952, 1.55656, 11.829985], [9.105082, 4.737011, 10.724647], [7.443551, 2.620887, 9.698422], [9.08722, 0.504763, 8.672196], [9.09435, 3.685215, 7.566859], [7.471896, 1.564511, 6.675658], [0.598366, 4.775954, 5.384856], [0.241636, 8.30479, 15.076923], [1.631106, 6.290253, 16.367725], [1.661252, 9.39553, 17.258926], [0.015782, 7.350001, 18.364263], [8.269851, 5.233877, 19.390489], [1.65052, 8.343733, 1.03258], [9.92065, 6.298205, 2.137918], [0.035196, 9.403481, 3.029118], [1.424666, 7.388944, 4.31992], [9.330936, 5.6918, 14.011987], [2.457406, 8.903243, 12.721185], [0.834952, 6.78254, 11.829985], [0.842082, 9.962991, 10.724647], [9.096151, 7.846867, 9.698422], [0.82422, 5.730743, 8.672196], [0.83135, 8.911195, 7.566859], [9.124496, 6.790491, 6.675658], [2.250966, 10.001934, 5.384856]]}}, {"cell": "Σ5(310) tilt boundary with one Ba", "site": "in place of one Ta, 0.1 Å from site 1, with like sites only 2.94 Å apart, 7 neighbours at 2.75–3.23 Å and the next at 3.47", "energy_from_the_grain_eV": -1.712, "k_mesh": [3, 3, 2], "energy_eV": -1069983.3495713782, "stress_GPa": [[2.6764, -0.3025, -0.3166], [-0.3025, 0.7885, -0.2021], [-0.3166, -0.2021, -1.7495]], "total_site_moment_bohr_magnetons": 0.0, "start_made_by": "relaxation in the learned potential PET-OMat", "start_angstrom": {"symbols": ["Ta", "Ta", "Ta", "Ta", "Ta", "Ta", "Ta", "Ta", "Ta", "Ta", "Ta", "Ta", "Ta", "Ta", "Ta", "Ta", "Ta", "Ta", "Ta", "Ta", "Ta", "Ta", "Ta", "Ta", "Ta", "Ta", "Ta", "Ta", "Ta", "Ta", "Ta", "Ta", "Ta", "Ta", "Ta", "Ta", "Ta", "Ta", "Ta", "Ta", "Ta", "Ta", "Ta", "Ta", "Ta", "Ta", "Ta", "Ta", "Ta", "Ta", "Ta", "Ta", "Ta", "Ta", "Ta", "Ta", "Ta", "Ta", "Ta", "Ta", "Ta", "Ta", "Ta", "Ta", "Ta", "Ta", "Ta", "Ta", "Ta", "Ta", "Ta", "Ta", "Ta", "Ta", "Ta", "Ta", "Ta", "Ta", "Ta", "Ta", "Ta", "Ta", "Ta", "Ta", "Ta", "Ta", "Ta", "Ta", "Ta", "Ta", "Ta", "Ta", "Ta", "Ta", "Ta", "Ta", "Ta", "Ta", "Ta", "Ba", "Ta", "Ta", "Ta", "Ta", "Ta", "Ta", "Ta", "Ta"], "cell": [[9.9156, 0.0, 0.0], [0.0, 10.45196, 0.0], [0.0, 0.0, 19.384134]], "positions": [[1.953574, 3.004599, 15.07053], [3.328321, 1.093256, 16.402663], [3.341286, 4.219046, 17.26493], [1.705142, 2.172808, 18.403007], [9.938596, 0.063867, 19.448898], [3.327038, 3.157395, 1.050737], [1.661448, 1.117788, 2.163802], [1.706406, 4.206442, 3.043446], [3.087316, 2.181677, 4.332506], [1.005485, 0.484896, 13.97849], [4.101663, 3.595551, 12.664953], [2.479256, 1.494983, 11.798423], [2.46806, 4.681123, 10.674939], [0.812184, 2.589121, 9.685153], [2.461571, 0.480807, 8.659978], [2.470671, 3.658247, 7.53661], [0.85732, 1.53976, 6.654483], [3.908312, 4.779737, 5.382007], [3.593421, 8.279856, 15.103785], [5.01455, 6.310256, 16.421822], [4.967359, 9.449741, 17.301066], [3.340487, 7.378638, 18.406178], [1.692188, 5.263512, 19.412395], [4.967733, 8.381252, 1.066708], [3.324509, 6.323352, 2.154816], [3.348907, 9.448786, 3.036836], [4.696631, 7.434224, 4.334045], [2.961978, 5.552016, 14.12109], [5.756392, 8.848035, 12.720491], [4.080872, 6.768939, 11.765792], [4.121458, 9.927175, 10.735918], [2.481361, 7.833792, 9.649022], [4.115087, 5.693683, 8.635468], [4.139198, 8.885899, 7.554856], [2.506374, 6.774998, 6.659996], [5.554272, 10.011974, 5.394138], [5.124004, 3.147302, 15.093383], [6.595241, 1.126092, 16.360606], [6.699261, 4.182405, 17.234822], [5.008887, 2.182819, 18.375172], [3.33296, 0.055991, 19.421305], [6.626933, 3.156951, 1.042571], [4.977224, 1.110833, 2.152619], [5.012819, 4.209118, 3.037825], [6.383704, 2.18702, 4.330997], [4.345658, 0.414053, 14.025784], [7.290956, 3.592504, 12.715646], [5.785386, 1.487208, 11.825963], [5.773317, 4.698917, 10.686112], [4.1189, 2.5891, 9.673277], [5.770316, 0.481644, 8.669022], [5.778062, 3.662773, 7.542466], [4.159143, 1.550998, 6.67716], [7.254247, 4.756472, 5.396286], [6.738631, 8.369861, 15.187755], [8.265707, 6.395073, 16.591059], [8.242673, 9.445356, 17.340911], [6.621633, 7.399673, 18.454094], [4.991893, 5.257422, 19.418376], [8.278317, 8.39005, 1.091916], [6.622751, 6.333183, 2.160791], [6.656295, 9.438909, 3.056198], [8.041441, 7.411029, 4.325736], [5.778002, 5.765575, 13.887906], [9.086209, 8.888255, 12.668936], [7.367137, 6.75608, 11.682756], [7.433215, 9.928274, 10.699956], [5.764113, 7.833082, 9.655185], [7.414257, 5.699418, 8.636794], [7.43186, 8.893992, 7.54057], [5.816876, 6.764118, 6.64434], [8.85334, 10.019424, 5.390757], [8.600079, 2.817888, 15.052993], [9.945485, 1.045637, 16.435104], [9.992915, 4.184762, 17.26733], [8.292282, 2.16792, 18.392525], [6.634385, 0.066052, 19.432176], [9.940432, 3.156864, 1.048126], [8.2796, 1.110361, 2.161829], [8.311063, 4.219034, 3.023411], [9.644885, 2.220763, 4.345621], [7.736875, 0.346091, 14.049335], [0.827086, 3.567386, 12.643218], [9.066347, 1.525078, 11.823032], [9.048229, 4.669059, 10.6776], [7.423411, 2.583664, 9.68551], [9.078724, 0.486949, 8.653487], [9.091172, 3.652828, 7.545006], [7.45995, 1.553532, 6.674162], [0.601449, 4.782728, 5.387403], [0.077821, 8.579204, 15.253926], [1.742128, 6.386543, 16.442082], [1.704383, 9.419637, 17.317964], [0.045623, 7.402168, 18.427951], [8.301796, 5.267104, 19.397501], [1.659007, 8.381187, 1.068132], [9.936483, 6.329198, 2.158898], [0.054222, 9.440116, 3.058754], [1.439792, 7.403946, 4.320555], [9.324982, 5.727671, 14.082206], [2.371805, 8.826631, 12.76521], [0.871121, 6.747107, 11.619421], [0.838743, 9.920039, 10.709824], [9.07298, 7.832864, 9.646167], [0.807374, 5.705048, 8.650992], [0.816468, 8.9002, 7.535782], [9.119303, 6.776786, 6.657493], [2.302769, 9.980867, 5.409898]]}, "relaxed_by_dft_angstrom": {"symbols": ["Ta", "Ta", "Ta", "Ta", "Ta", "Ta", "Ta", "Ta", "Ta", "Ta", "Ta", "Ta", "Ta", "Ta", "Ta", "Ta", "Ta", "Ta", "Ta", "Ta", "Ta", "Ta", "Ta", "Ta", "Ta", "Ta", "Ta", "Ta", "Ta", "Ta", "Ta", "Ta", "Ta", "Ta", "Ta", "Ta", "Ta", "Ta", "Ta", "Ta", "Ta", "Ta", "Ta", "Ta", "Ta", "Ta", "Ta", "Ta", "Ta", "Ta", "Ta", "Ta", "Ta", "Ta", "Ta", "Ta", "Ta", "Ta", "Ta", "Ta", "Ta", "Ta", "Ta", "Ta", "Ta", "Ta", "Ta", "Ta", "Ta", "Ta", "Ta", "Ta", "Ta", "Ta", "Ta", "Ta", "Ta", "Ta", "Ta", "Ta", "Ta", "Ta", "Ta", "Ta", "Ta", "Ta", "Ta", "Ta", "Ta", "Ta", "Ta", "Ta", "Ta", "Ta", "Ta", "Ta", "Ta", "Ta", "Ta", "Ba", "Ta", "Ta", "Ta", "Ta", "Ta", "Ta", "Ta", "Ta"], "cell": [[9.9156, 0.0, 0.0], [0.0, 10.45196, 0.0], [0.0, 0.0, 19.384134]], "positions": [[1.961177, 3.04743, 15.115153], [3.378847, 1.109175, 16.413973], [3.363519, 4.236404, 17.296595], [1.746751, 2.173329, 18.400262], [9.978897, 0.067063, 19.438052], [3.351218, 3.156787, 1.068905], [1.703689, 1.122275, 2.16083], [1.767845, 4.196932, 3.113044], [3.257961, 2.101281, 4.26969], [0.93904, 0.550122, 13.933083], [4.071912, 3.580228, 12.673414], [2.419492, 1.515049, 11.776954], [2.419677, 4.686832, 10.688628], [0.772061, 2.592263, 9.676132], [2.413599, 0.466409, 8.668547], [2.406062, 3.668384, 7.516304], [0.822444, 1.52332, 6.66693], [3.964152, 4.741611, 5.384101], [3.669193, 8.271929, 15.106137], [5.050535, 6.282389, 16.41955], [5.020078, 9.453491, 17.301141], [3.386762, 7.394623, 18.387894], [1.74271, 5.273831, 19.423881], [5.02727, 8.382942, 1.080901], [3.347498, 6.331839, 2.166914], [3.377406, 9.462244, 3.041496], [4.716239, 7.43117, 4.322307], [2.940767, 5.602636, 14.08927], [5.718386, 8.842406, 12.758217], [4.03571, 6.791169, 11.763593], [4.068873, 9.918079, 10.75462], [2.429312, 7.817616, 9.660678], [4.067291, 5.68088, 8.634221], [4.096566, 8.862677, 7.571568], [2.489819, 6.74583, 6.639713], [5.437966, 10.064735, 5.388025], [5.094956, 3.192523, 15.123837], [6.598817, 1.131773, 16.339875], [6.735401, 4.194988, 17.229421], [5.053049, 2.186377, 18.367938], [3.373888, 0.052737, 19.412014], [6.672568, 3.162234, 1.033966], [5.049679, 1.079704, 2.122896], [5.050134, 4.225979, 3.016957], [6.357705, 2.187287, 4.315076], [4.248047, 0.448797, 13.980971], [7.193405, 3.533312, 12.769453], [5.745277, 1.465903, 11.817424], [5.74117, 4.691704, 10.709344], [4.074636, 2.585755, 9.674443], [5.736858, 0.465573, 8.66307], [5.763499, 3.640688, 7.555747], [4.098533, 1.570784, 6.710864], [7.252516, 4.738847, 5.409681], [6.809303, 8.377956, 15.194417], [8.349414, 6.380196, 16.571204], [8.272979, 9.459968, 17.353413], [6.676901, 7.399206, 18.435436], [5.029478, 5.274118, 19.415213], [8.300654, 8.385336, 1.098945], [6.670439, 6.334535, 2.155025], [6.723773, 9.429111, 3.12387], [8.218329, 7.328991, 4.267821], [5.722558, 5.811561, 13.848218], [9.025607, 8.881072, 12.663897], [7.301935, 6.784528, 11.679192], [7.391638, 9.919988, 10.694954], [5.706947, 7.832925, 9.650622], [7.355444, 5.684546, 8.646696], [7.368352, 8.905683, 7.517566], [5.785805, 6.751893, 6.653441], [8.92164, 9.973208, 5.388964], [8.693373, 2.846409, 15.051663], [9.970908, 1.030788, 16.430216], [10.052643, 4.192658, 17.295504], [8.325238, 2.173688, 18.384066], [6.677605, 0.060689, 19.421644], [9.987656, 3.158987, 1.063391], [8.301584, 1.115398, 2.165529], [8.335173, 4.229354, 3.031692], [9.658708, 2.214497, 4.337169], [7.771337, 0.38744, 14.040484], [0.810095, 3.586581, 12.680751], [9.026358, 1.551653, 11.805448], [9.004912, 4.661768, 10.702081], [7.379417, 2.562434, 9.684288], [9.034229, 0.471185, 8.647031], [9.054429, 3.632165, 7.559244], [7.447953, 1.526151, 6.649298], [0.466079, 4.847028, 5.372713], [0.105948, 8.589908, 15.221944], [1.749499, 6.389921, 16.416558], [1.74844, 9.425117, 17.288453], [0.101961, 7.40273, 18.414769], [8.340714, 5.26507, 19.396834], [1.710214, 8.392199, 1.051066], [10.012448, 6.298444, 2.131763], [0.089067, 9.457218, 3.025623], [1.398905, 7.420352, 4.316836], [9.201565, 5.702373, 14.040522], [2.319353, 8.823107, 12.815596], [0.802333, 6.749132, 11.671318], [0.801837, 9.919642, 10.725598], [9.02893, 7.821424, 9.651405], [0.781661, 5.693156, 8.650372], [0.805667, 8.875267, 7.548549], [9.047854, 6.789585, 6.710152], [2.302812, 9.972434, 5.423489]]}}, {"cell": "Σ5(310) tilt boundary with one Ba", "site": "in place of one Ta, 0.6 Å from site 2, 3 neighbours at 2.70–2.94 Å and the next at 3.16", "energy_from_the_grain_eV": -1.385, "k_mesh": [3, 3, 2], "energy_eV": -1069983.0373041725, "stress_GPa": [[2.2846, -0.233, -0.0124], [-0.233, 1.1158, -0.0161], [-0.0124, -0.0161, -1.5302]], "total_site_moment_bohr_magnetons": 0.0, "start_made_by": "relaxation in the learned potential PET-OMat", "start_angstrom": {"symbols": ["Ta", "Ta", "Ta", "Ta", "Ta", "Ta", "Ta", "Ta", "Ta", "Ta", "Ta", "Ta", "Ta", "Ta", "Ta", "Ta", "Ba", "Ta", "Ta", "Ta", "Ta", "Ta", "Ta", "Ta", "Ta", "Ta", "Ta", "Ta", "Ta", "Ta", "Ta", "Ta", "Ta", "Ta", "Ta", "Ta", "Ta", "Ta", "Ta", "Ta", "Ta", "Ta", "Ta", "Ta", "Ta", "Ta", "Ta", "Ta", "Ta", "Ta", "Ta", "Ta", "Ta", "Ta", "Ta", "Ta", "Ta", "Ta", "Ta", "Ta", "Ta", "Ta", "Ta", "Ta", "Ta", "Ta", "Ta", "Ta", "Ta", "Ta", "Ta", "Ta", "Ta", "Ta", "Ta", "Ta", "Ta", "Ta", "Ta", "Ta", "Ta", "Ta", "Ta", "Ta", "Ta", "Ta", "Ta", "Ta", "Ta", "Ta", "Ta", "Ta", "Ta", "Ta", "Ta", "Ta", "Ta", "Ta", "Ta", "Ta", "Ta", "Ta", "Ta", "Ta", "Ta", "Ta", "Ta", "Ta"], "cell": [[9.9156, 0.0, 0.0], [0.0, 10.45196, 0.0], [0.0, 0.0, 19.384134]], "positions": [[1.876877, 3.092052, 15.101096], [3.262683, 1.067706, 16.363877], [3.289391, 4.177029, 17.26654], [1.645788, 2.128128, 18.365493], [9.906232, 0.017744, 19.38612], [3.271065, 3.119693, 1.040966], [1.600109, 1.118061, 2.153547], [1.696648, 4.093545, 3.123223], [3.557829, 2.024774, 4.095994], [1.068171, 0.475502, 14.035448], [4.112104, 3.678528, 12.753909], [2.503324, 1.551909, 11.864207], [2.503205, 4.73099, 10.750658], [0.842492, 2.62561, 9.770636], [2.551424, 0.464186, 8.769279], [2.499914, 3.74639, 7.680323], [1.110341, 1.593615, 6.182698], [3.890731, 4.693341, 5.402672], [3.545697, 8.300855, 15.084159], [4.915871, 6.288804, 16.368241], [4.943929, 9.398323, 17.240833], [3.294676, 7.347208, 18.361311], [1.633574, 5.237123, 19.39936], [4.921578, 8.336255, 0.993782], [3.266254, 6.2805, 2.145904], [3.309048, 9.432258, 2.983835], [4.658051, 7.377414, 4.341095], [2.71708, 5.693017, 14.034328], [5.778939, 8.905732, 12.740115], [4.145546, 6.778915, 11.873362], [4.161953, 9.956278, 10.776262], [2.492067, 7.8396, 9.747639], [4.153175, 5.737104, 8.729208], [4.211869, 8.859867, 7.663191], [2.533662, 6.758868, 6.698831], [5.623709, 9.941436, 5.405231], [5.182516, 3.081337, 15.09377], [6.576281, 1.065892, 16.352647], [6.603378, 4.177792, 17.243588], [4.946449, 2.13352, 18.332827], [3.26404, 0.003857, 19.365001], [6.574417, 3.142466, 0.956647], [4.998643, 1.048253, 2.005995], [4.998367, 4.203033, 3.015067], [6.455327, 2.114367, 4.247896], [4.380758, 0.458907, 14.03515], [7.422631, 3.6806, 12.755021], [5.812138, 1.55969, 11.877162], [5.810362, 4.733864, 10.774057], [4.152616, 2.612254, 9.754574], [5.821313, 0.50864, 8.749433], [5.787149, 3.71903, 7.640183], [4.298145, 1.574768, 6.746896], [7.255488, 4.744423, 5.431832], [6.847416, 8.299987, 15.083982], [8.228354, 6.29166, 16.37354], [8.260006, 9.400164, 17.245366], [6.604358, 7.355361, 18.350328], [4.923328, 5.239393, 19.372938], [8.255742, 8.348171, 1.014929], [6.547475, 6.344314, 2.101464], [6.60687, 9.361676, 2.98061], [8.051504, 7.379977, 4.309336], [6.022393, 5.692305, 14.030261], [9.081709, 8.902881, 12.736635], [7.460737, 6.780989, 11.866298], [7.476786, 9.966387, 10.756116], [5.813605, 7.826094, 9.748182], [7.439012, 5.740976, 8.714761], [7.482369, 8.935771, 7.623442], [5.840764, 6.77355, 6.682508], [8.55462, 10.035348, 5.243378], [8.50889, 3.07823, 15.090436], [9.883554, 1.067063, 16.372504], [9.912955, 4.176503, 17.266172], [8.263529, 2.137015, 18.34267], [6.598679, -0.00251, 19.333875], [9.907056, 3.135589, 1.038819], [8.228234, 1.051369, 2.056539], [8.173231, 4.308367, 2.934221], [9.325444, 2.379183, 4.19658], [7.706501, 0.455059, 14.034919], [0.809489, 3.679791, 12.75392], [9.113489, 1.558592, 11.861735], [9.114976, 4.739705, 10.755801], [7.473667, 2.621663, 9.745984], [9.116495, 0.528748, 8.720474], [9.075996, 3.736863, 7.641386], [7.417921, 1.607972, 6.74363], [0.393745, 4.979638, 5.327411], [0.229696, 8.311573, 15.08986], [1.614753, 6.293762, 16.374994], [1.64533, 9.397676, 17.260114], [-0.003167, 7.353827, 18.369783], [8.25488, 5.244104, 19.368279], [1.611502, 8.351671, 1.036519], [9.93263, 6.307684, 2.142779], [0.014158, 9.430506, 3.039196], [1.435584, 7.410355, 4.322588], [9.33124, 5.695404, 14.033278], [2.454405, 8.902716, 12.754323], [0.846861, 6.780009, 11.866121], [0.862415, 9.967619, 10.743102], [9.12454, 7.861287, 9.726176], [0.831018, 5.742836, 8.7173], [0.8567, 8.907401, 7.594325], [9.103925, 6.845137, 6.731855], [2.676646, 9.702665, 5.512807]]}, "relaxed_by_dft_angstrom": {"symbols": ["Ta", "Ta", "Ta", "Ta", "Ta", "Ta", "Ta", "Ta", "Ta", "Ta", "Ta", "Ta", "Ta", "Ta", "Ta", "Ta", "Ba", "Ta", "Ta", "Ta", "Ta", "Ta", "Ta", "Ta", "Ta", "Ta", "Ta", "Ta", "Ta", "Ta", "Ta", "Ta", "Ta", "Ta", "Ta", "Ta", "Ta", "Ta", "Ta", "Ta", "Ta", "Ta", "Ta", "Ta", "Ta", "Ta", "Ta", "Ta", "Ta", "Ta", "Ta", "Ta", "Ta", "Ta", "Ta", "Ta", "Ta", "Ta", "Ta", "Ta", "Ta", "Ta", "Ta", "Ta", "Ta", "Ta", "Ta", "Ta", "Ta", "Ta", "Ta", "Ta", "Ta", "Ta", "Ta", "Ta", "Ta", "Ta", "Ta", "Ta", "Ta", "Ta", "Ta", "Ta", "Ta", "Ta", "Ta", "Ta", "Ta", "Ta", "Ta", "Ta", "Ta", "Ta", "Ta", "Ta", "Ta", "Ta", "Ta", "Ta", "Ta", "Ta", "Ta", "Ta", "Ta", "Ta", "Ta", "Ta"], "cell": [[9.9156, 0.0, 0.0], [0.0, 10.45196, 0.0], [0.0, 0.0, 19.384134]], "positions": [[1.973664, 3.047312, 15.096277], [3.290512, 1.049452, 16.413905], [3.27562, 4.213155, 17.292671], [1.654965, 2.136906, 18.381522], [9.928641, 0.024951, 19.404679], [3.291356, 3.120211, 1.062622], [1.622479, 1.113917, 2.161928], [1.716937, 4.114152, 3.13307], [3.579939, 2.008584, 4.083247], [1.050225, 0.501994, 14.006581], [4.125993, 3.650673, 12.723409], [2.450873, 1.585423, 11.828899], [2.477737, 4.740385, 10.757908], [0.821712, 2.627411, 9.749096], [2.51849, 0.436515, 8.749818], [2.449954, 3.72501, 7.646107], [1.130258, 1.569933, 6.150733], [3.768806, 4.726907, 5.372797], [3.526913, 8.30285, 15.08818], [4.929873, 6.287565, 16.361042], [4.988364, 9.386885, 17.227403], [3.30435, 7.358489, 18.346064], [1.655261, 5.231571, 19.399153], [4.946782, 8.338662, 1.007072], [3.299285, 6.266049, 2.120026], [3.319853, 9.463086, 3.002198], [4.636648, 7.357691, 4.29259], [2.816567, 5.639122, 14.044044], [5.740255, 8.936783, 12.801172], [4.138106, 6.797121, 11.865678], [4.162057, 9.964532, 10.795218], [2.486518, 7.833483, 9.746176], [4.13511, 5.731135, 8.713201], [4.215183, 8.840941, 7.67993], [2.535611, 6.806413, 6.718799], [5.589801, 9.907464, 5.426803], [5.066221, 3.156565, 15.143021], [6.552385, 1.080743, 16.305573], [6.605288, 4.177687, 17.252358], [4.980752, 2.148299, 18.333276], [3.297698, 0.006366, 19.371457], [6.593582, 3.133515, 0.985091], [5.035706, 1.026675, 2.008309], [5.036774, 4.223315, 3.045823], [6.494495, 2.059537, 4.196078], [4.22724, 0.537099, 13.9984], [7.408299, 3.68758, 12.734914], [5.814431, 1.549517, 11.890249], [5.798751, 4.739261, 10.751543], [4.124088, 2.617942, 9.737251], [5.791967, 0.504645, 8.737984], [5.747858, 3.727353, 7.618248], [4.26663, 1.585147, 6.736719], [7.276382, 4.711077, 5.433619], [6.956788, 8.257813, 15.083952], [8.255663, 6.275592, 16.423594], [8.246634, 9.43451, 17.277723], [6.618313, 7.361526, 18.36335], [4.949825, 5.248313, 19.380393], [8.283559, 8.353877, 1.043721], [6.577609, 6.349804, 2.106881], [6.628548, 9.351786, 3.009182], [8.14464, 7.326798, 4.268643], [6.012406, 5.709857, 14.008278], [9.100541, 8.87585, 12.707268], [7.410855, 6.817053, 11.839215], [7.452469, 9.977057, 10.760712], [5.800443, 7.839695, 9.746894], [7.410629, 5.745428, 8.696843], [7.476039, 8.938541, 7.631683], [5.855717, 6.789523, 6.641411], [8.47671, 10.025639, 5.244162], [8.490679, 3.077419, 15.083578], [9.894131, 1.066065, 16.370085], [9.948474, 4.165058, 17.251712], [8.2753, 2.140627, 18.340897], [6.622835, 0.001773, 19.347794], [9.93256, 3.135857, 1.054481], [8.267296, 1.027802, 2.083226], [8.209499, 4.315538, 2.94456], [9.303228, 2.340209, 4.238059], [7.81547, 0.405714, 14.042501], [0.765873, 3.709062, 12.802129], [9.097131, 1.580971, 11.84559], [9.108158, 4.748475, 10.762037], [7.456288, 2.621302, 9.731357], [9.102863, 0.531347, 8.683587], [9.065183, 3.718993, 7.63761], [7.362577, 1.637446, 6.730365], [0.393335, 4.929342, 5.354591], [0.130476, 8.384601, 15.13465], [1.596406, 6.312321, 16.329702], [1.6468, 9.403306, 17.272261], [0.032799, 7.363509, 18.374813], [8.279327, 5.237955, 19.376365], [1.633402, 8.36381, 1.055317], [9.97999, 6.296114, 2.122545], [0.074957, 9.425812, 3.09649], [1.531986, 7.310553, 4.28423], [9.191958, 5.763014, 14.007359], [2.439874, 8.908861, 12.747417], [0.855099, 6.762944, 11.88425], [0.846967, 9.974171, 10.730811], [9.111541, 7.858343, 9.728537], [0.818752, 5.725938, 8.717654], [0.834984, 8.894901, 7.587969], [9.076734, 6.822617, 6.741908], [2.655477, 9.695646, 5.5454]]}}, {"cell": "clean Σ5(210) tilt boundary", "k_mesh": [3, 5, 2], "energy_eV": -835308.8032134116, "stress_GPa": [[0.7953, 0.0157, -0.1755], [0.0157, 1.0416, 0.3076], [-0.1755, 0.3076, 0.9779]], "total_site_moment_bohr_magnetons": 0.0, "start_made_by": "relaxation in the learned potential PET-OMat", "start_angstrom": {"symbols": ["Ta", "Ta", "Ta", "Ta", "Ta", "Ta", "Ta", "Ta", "Ta", "Ta", "Ta", "Ta", "Ta", "Ta", "Ta", "Ta", "Ta", "Ta", "Ta", "Ta", "Ta", "Ta", "Ta", "Ta", "Ta", "Ta", "Ta", "Ta", "Ta", "Ta", "Ta", "Ta", "Ta", "Ta", "Ta", "Ta", "Ta", "Ta", "Ta", "Ta", "Ta", "Ta", "Ta", "Ta", "Ta", "Ta", "Ta", "Ta", "Ta", "Ta", "Ta", "Ta", "Ta", "Ta", "Ta", "Ta", "Ta", "Ta", "Ta", "Ta", "Ta", "Ta", "Ta", "Ta", "Ta", "Ta", "Ta", "Ta", "Ta", "Ta", "Ta", "Ta", "Ta", "Ta", "Ta", "Ta", "Ta", "Ta", "Ta", "Ta", "Ta", "Ta", "Ta", "Ta"], "cell": [[9.9156, 0.0, 0.0], [0.0, 7.390652, -0.0], [-0.110173, -1.354953, 21.16825]], "positions": [[2.331821, 5.720113, 16.46456], [0.707757, 3.437848, 17.27122], [2.367544, 1.198331, 17.72173], [0.707716, -0.966713, 18.577754], [2.358245, 4.180233, 19.387665], [0.709623, 1.94522, 20.054784], [2.362654, -0.242961, 20.779695], [0.817582, 6.259807, 0.418793], [2.470614, 4.071626, 1.143704], [0.821991, 1.836613, 1.810823], [2.47252, 6.983559, 2.620734], [0.812692, 4.818515, 3.476759], [2.47248, 2.578999, 3.927269], [0.848415, 0.296733, 4.733928], [2.388651, 2.924441, 15.149951], [0.732901, 0.554519, 15.19056], [2.448808, 5.698879, 13.828199], [0.764346, 3.420771, 13.027837], [2.407358, 1.151519, 12.613244], [0.765947, 6.351472, 11.695096], [2.420421, 4.150055, 10.894097], [0.759815, 1.866792, 10.304392], [2.41429, -0.334626, 9.503392], [0.772878, 4.865328, 8.585244], [2.41589, 2.596075, 8.170651], [0.731429, 0.317967, 7.370289], [2.447335, 5.462327, 6.007928], [0.791585, 3.092405, 6.048538], [5.637021, 5.720113, 16.46456], [4.012957, 3.437848, 17.27122], [5.672744, 1.198331, 17.72173], [4.012916, -0.966713, 18.577754], [5.663445, 4.180233, 19.387665], [4.014823, 1.94522, 20.054784], [5.667854, -0.242961, 20.779695], [4.122782, 6.259807, 0.418793], [5.775814, 4.071626, 1.143704], [4.127191, 1.836613, 1.810823], [5.77772, 6.983559, 2.620734], [4.117892, 4.818515, 3.476759], [5.77768, 2.578999, 3.927269], [4.153615, 0.296733, 4.733928], [5.693851, 2.924441, 15.149951], [4.038101, 0.554519, 15.19056], [5.754008, 5.698879, 13.828199], [4.069546, 3.420771, 13.027837], [5.712558, 1.151519, 12.613244], [4.071147, 6.351472, 11.695096], [5.725621, 4.150055, 10.894097], [4.065015, 1.866792, 10.304392], [5.71949, -0.334626, 9.503392], [4.078078, 4.865328, 8.585244], [5.72109, 2.596075, 8.170651], [4.036629, 0.317967, 7.370289], [5.752535, 5.462327, 6.007928], [4.096785, 3.092405, 6.048538], [8.942221, 5.720113, 16.46456], [7.318157, 3.437848, 17.27122], [8.977944, 1.198331, 17.72173], [7.318116, -0.966713, 18.577754], [8.968645, 4.180233, 19.387665], [7.320023, 1.94522, 20.054784], [8.973054, -0.242961, 20.779695], [7.427982, 6.259807, 0.418793], [9.081014, 4.071626, 1.143704], [7.432391, 1.836613, 1.810823], [9.08292, 6.983559, 2.620734], [7.423092, 4.818515, 3.476759], [9.08288, 2.578999, 3.927269], [7.458815, 0.296733, 4.733928], [8.999051, 2.924441, 15.149951], [7.343301, 0.554519, 15.19056], [9.059208, 5.698879, 13.828199], [7.374746, 3.420771, 13.027837], [9.017758, 1.151519, 12.613244], [7.376347, 6.351472, 11.695096], [9.030821, 4.150055, 10.894097], [7.370215, 1.866792, 10.304392], [9.02469, -0.334626, 9.503392], [7.383278, 4.865328, 8.585244], [9.02629, 2.596075, 8.170651], [7.341829, 0.317967, 7.370289], [9.057735, 5.462327, 6.007928], [7.401985, 3.092405, 6.048538]]}, "relaxed_by_dft_angstrom": {"symbols": ["Ta", "Ta", "Ta", "Ta", "Ta", "Ta", "Ta", "Ta", "Ta", "Ta", "Ta", "Ta", "Ta", "Ta", "Ta", "Ta", "Ta", "Ta", "Ta", "Ta", "Ta", "Ta", "Ta", "Ta", "Ta", "Ta", "Ta", "Ta", "Ta", "Ta", "Ta", "Ta", "Ta", "Ta", "Ta", "Ta", "Ta", "Ta", "Ta", "Ta", "Ta", "Ta", "Ta", "Ta", "Ta", "Ta", "Ta", "Ta", "Ta", "Ta", "Ta", "Ta", "Ta", "Ta", "Ta", "Ta", "Ta", "Ta", "Ta", "Ta", "Ta", "Ta", "Ta", "Ta", "Ta", "Ta", "Ta", "Ta", "Ta", "Ta", "Ta", "Ta", "Ta", "Ta", "Ta", "Ta", "Ta", "Ta", "Ta", "Ta", "Ta", "Ta", "Ta", "Ta"], "cell": [[9.9156, 0.0, 0.0], [0.0, 7.390652, 0.0], [-0.110173, -1.354953, 21.16825]], "positions": [[2.364726, 5.75536, 16.463257], [0.719216, 3.47511, 17.212908], [2.372584, 1.212873, 17.732911], [0.716067, -0.950375, 18.573926], [2.365039, 4.183487, 19.363281], [0.711628, 1.952813, 20.061091], [2.363083, -0.239271, 20.784407], [0.817154, 6.256117, 0.414081], [2.468608, 4.064034, 1.137398], [0.815198, 1.833359, 1.835207], [2.464169, 6.967221, 2.624562], [0.807653, 4.803973, 3.465577], [2.461021, 2.541736, 3.985581], [0.815511, 0.261486, 4.735232], [2.391079, 2.833322, 15.153283], [0.73687, 0.506057, 15.173899], [2.424393, 5.732761, 13.83112], [0.758031, 3.450797, 13.090516], [2.407962, 1.176406, 12.5863], [0.762352, 6.370511, 11.702015], [2.417459, 4.134384, 10.928939], [0.762777, 1.882463, 10.269549], [2.417885, -0.353665, 9.496474], [0.772275, 4.84044, 8.612188], [2.422205, 2.56605, 8.107973], [0.755844, 0.284086, 7.367368], [2.443366, 5.51079, 6.024589], [0.789157, 3.183525, 6.045205], [5.669926, 5.75536, 16.463257], [4.024416, 3.47511, 17.212908], [5.677784, 1.212873, 17.732911], [4.021267, -0.950375, 18.573926], [5.670239, 4.183487, 19.363281], [4.016828, 1.952813, 20.061091], [5.668283, -0.239271, 20.784407], [4.122354, 6.256117, 0.414081], [5.773808, 4.064034, 1.137398], [4.120398, 1.833359, 1.835207], [5.769369, 6.967221, 2.624562], [4.112853, 4.803973, 3.465577], [5.766221, 2.541736, 3.985581], [4.120711, 0.261486, 4.735232], [5.696279, 2.833322, 15.153283], [4.04207, 0.506057, 15.173899], [5.729593, 5.732761, 13.83112], [4.063231, 3.450797, 13.090516], [5.713162, 1.176406, 12.5863], [4.067552, 6.370511, 11.702015], [5.722659, 4.134384, 10.928939], [4.067977, 1.882463, 10.269549], [5.723085, -0.353665, 9.496474], [4.077475, 4.84044, 8.612188], [5.727405, 2.56605, 8.107973], [4.061044, 0.284086, 7.367368], [5.748566, 5.51079, 6.024589], [4.094357, 3.183525, 6.045205], [8.975126, 5.75536, 16.463257], [7.329616, 3.47511, 17.212908], [8.982984, 1.212873, 17.732911], [7.326467, -0.950375, 18.573926], [8.975439, 4.183487, 19.363281], [7.322028, 1.952813, 20.061091], [8.973483, -0.239271, 20.784407], [7.427554, 6.256117, 0.414081], [9.079008, 4.064034, 1.137398], [7.425598, 1.833359, 1.835207], [9.074569, 6.967221, 2.624562], [7.418053, 4.803973, 3.465577], [9.071421, 2.541736, 3.985581], [7.425911, 0.261486, 4.735232], [9.001479, 2.833322, 15.153283], [7.34727, 0.506057, 15.173899], [9.034793, 5.732761, 13.83112], [7.368431, 3.450797, 13.090516], [9.018362, 1.176406, 12.5863], [7.372752, 6.370511, 11.702015], [9.027859, 4.134384, 10.928939], [7.373177, 1.882463, 10.269549], [9.028285, -0.353665, 9.496474], [7.382675, 4.84044, 8.612188], [9.032605, 2.56605, 8.107973], [7.366244, 0.284086, 7.367368], [9.053766, 5.51079, 6.024589], [7.399557, 3.183525, 6.045205]]}}, {"cell": "Σ5(210) tilt boundary with one Ba", "site": "in place of one Ta, with the grains slid, 12 neighbours at 2.68–3.65 Å and the next at 4.01", "energy_from_the_grain_eV": -1.577, "k_mesh": [3, 5, 2], "energy_eV": -831325.7796914994, "stress_GPa": [[-0.6235, -0.0007, -0.1874], [-0.0007, -0.3662, 0.7719], [-0.1874, 0.7719, -1.5202]], "total_site_moment_bohr_magnetons": 0.0, "start_made_by": "relaxation in the learned potential PET-OMat", "start_angstrom": {"symbols": ["Ta", "Ta", "Ta", "Ba", "Ta", "Ta", "Ta", "Ta", "Ta", "Ta", "Ta", "Ta", "Ta", "Ta", "Ta", "Ta", "Ta", "Ta", "Ta", "Ta", "Ta", "Ta", "Ta", "Ta", "Ta", "Ta", "Ta", "Ta", "Ta", "Ta", "Ta", "Ta", "Ta", "Ta", "Ta", "Ta", "Ta", "Ta", "Ta", "Ta", "Ta", "Ta", "Ta", "Ta", "Ta", "Ta", "Ta", "Ta", "Ta", "Ta", "Ta", "Ta", "Ta", "Ta", "Ta", "Ta", "Ta", "Ta", "Ta", "Ta", "Ta", "Ta", "Ta", "Ta", "Ta", "Ta", "Ta", "Ta", "Ta", "Ta", "Ta", "Ta", "Ta", "Ta", "Ta", "Ta", "Ta", "Ta", "Ta", "Ta", "Ta", "Ta", "Ta", "Ta"], "cell": [[9.9156, 0.0, 0.0], [0.0, 7.390652, 0.0], [-0.110173, -1.354953, 21.16825]], "positions": [[0.79921, 5.901106, 15.766086], [0.744206, 2.830133, 17.38626], [2.57058, 0.782599, 17.154263], [0.695166, -1.502957, 18.487926], [2.397491, 3.452942, 19.632818], [0.702473, 1.270706, 20.125144], [2.373756, -0.98053, 21.031049], [0.80615, 5.522657, 0.594128], [2.464081, 3.300026, 1.190301], [0.794844, 1.138609, 1.977919], [2.447338, 6.281924, 2.757082], [0.794187, 4.098944, 3.453724], [2.435177, 1.852951, 4.197093], [0.761956, -0.384206, 4.94544], [2.401007, 3.538706, 15.314222], [0.76059, 1.318794, 14.784432], [2.430421, 6.61869, 13.882623], [0.758679, 4.39773, 13.19714], [2.419378, 2.119117, 12.50224], [0.762619, 7.285067, 11.725409], [2.427242, 5.048331, 10.869172], [0.773487, 2.817925, 10.390988], [2.42103, 0.482832, 9.615796], [0.782089, 5.595427, 8.300602], [2.440133, 3.234244, 8.262558], [2.473154, 0.377013, 7.011298], [2.441384, 4.944837, 5.787036], [0.789756, 2.756897, 6.229426], [4.115957, 5.933011, 16.089553], [4.037155, 3.20022, 17.390326], [5.701911, 0.783885, 17.265524], [4.16427, -1.58582, 18.830224], [5.671809, 3.416403, 19.58439], [3.990208, 1.176239, 19.983571], [5.657252, -0.962058, 21.008237], [4.114477, 5.531126, 0.569542], [5.761753, 3.301128, 1.177192], [4.098878, 1.138059, 1.994078], [5.750037, 6.264038, 2.757799], [4.099221, 4.091756, 3.444289], [5.744148, 1.84845, 4.186297], [4.06686, -0.387469, 4.944331], [5.717782, 3.56106, 15.308014], [4.078442, 1.356323, 14.797339], [5.694564, 6.608947, 13.946638], [4.068878, 4.392283, 13.209408], [5.721754, 2.119388, 12.509769], [4.075171, 7.280729, 11.748202], [5.724575, 5.044338, 10.878152], [4.079479, 2.808452, 10.390432], [5.725376, 0.480278, 9.615061], [4.088854, 5.590163, 8.296408], [5.745465, 3.229787, 8.262247], [5.776626, 0.376168, 7.010028], [5.74666, 4.94282, 5.78473], [4.096229, 2.755774, 6.227238], [7.400875, 5.931094, 16.074882], [7.376057, 3.200128, 17.384641], [8.833745, 0.792252, 17.15004], [7.103849, -1.577937, 18.80572], [8.947924, 3.467191, 19.632487], [7.347288, 1.178105, 19.980762], [8.929928, -0.978751, 21.026619], [7.411419, 5.532492, 0.566747], [9.058618, 3.301302, 1.186543], [7.411016, 1.138385, 1.991571], [9.052341, 6.282628, 2.755201], [7.406022, 4.092009, 3.443657], [9.05298, 1.853273, 4.19716], [7.373359, -0.387333, 4.943614], [9.033062, 3.537976, 15.30976], [7.354286, 1.356745, 14.792989], [8.964917, 6.618492, 13.881286], [7.361729, 4.393405, 13.20816], [9.026131, 2.119092, 12.50127], [7.365458, 7.280788, 11.747279], [9.023522, 5.048378, 10.868432], [7.38257, 2.808788, 10.390942], [9.030473, 0.483629, 9.615716], [7.391108, 5.591277, 8.296537], [9.048006, 3.234894, 8.262522], [9.080046, 0.377554, 7.01107], [9.051785, 4.945176, 5.786623], [7.399155, 2.755946, 6.226301]]}, "relaxed_by_dft_angstrom": {"symbols": ["Ta", "Ta", "Ta", "Ba", "Ta", "Ta", "Ta", "Ta", "Ta", "Ta", "Ta", "Ta", "Ta", "Ta", "Ta", "Ta", "Ta", "Ta", "Ta", "Ta", "Ta", "Ta", "Ta", "Ta", "Ta", "Ta", "Ta", "Ta", "Ta", "Ta", "Ta", "Ta", "Ta", "Ta", "Ta", "Ta", "Ta", "Ta", "Ta", "Ta", "Ta", "Ta", "Ta", "Ta", "Ta", "Ta", "Ta", "Ta", "Ta", "Ta", "Ta", "Ta", "Ta", "Ta", "Ta", "Ta", "Ta", "Ta", "Ta", "Ta", "Ta", "Ta", "Ta", "Ta", "Ta", "Ta", "Ta", "Ta", "Ta", "Ta", "Ta", "Ta", "Ta", "Ta", "Ta", "Ta", "Ta", "Ta", "Ta", "Ta", "Ta", "Ta", "Ta", "Ta"], "cell": [[9.9156, 0.0, 0.0], [0.0, 7.390652, 0.0], [-0.110173, -1.354953, 21.16825]], "positions": [[0.751967, 5.964267, 15.7672], [0.730349, 2.759147, 17.460751], [2.499359, 0.731722, 17.187483], [0.702902, -1.669591, 18.438845], [2.408376, 3.478107, 19.65927], [0.709373, 1.270424, 20.101], [2.361835, -0.949115, 20.961167], [0.814926, 5.542667, 0.578292], [2.471473, 3.302015, 1.215597], [0.809936, 1.124605, 1.933576], [2.468995, 6.280571, 2.745618], [0.805958, 4.088039, 3.462824], [2.456632, 1.874506, 4.147804], [0.801639, -0.381937, 4.913201], [2.397161, 3.656593, 15.338206], [0.747867, 1.41001, 14.767907], [2.453144, 6.61061, 13.85672], [0.754255, 4.3633, 13.168277], [2.414772, 2.114301, 12.512614], [0.758001, 7.272601, 11.686009], [2.419456, 5.070017, 10.866616], [0.761764, 2.815532, 10.390151], [2.403341, 0.528605, 9.586808], [0.779751, 5.665527, 8.327016], [2.430448, 3.338166, 8.327172], [2.459826, 0.330385, 6.98525], [2.448845, 4.855831, 5.763933], [0.796954, 2.585716, 6.297122], [4.025376, 5.962949, 16.083274], [3.992413, 3.117235, 17.468594], [5.692, 0.778537, 17.340432], [4.197598, -1.589072, 18.788213], [5.671937, 3.418644, 19.587901], [3.984232, 1.183745, 19.992006], [5.664218, -0.94454, 20.951388], [4.116818, 5.539557, 0.554258], [5.770109, 3.301655, 1.196327], [4.112088, 1.13512, 1.957465], [5.764505, 6.271406, 2.728737], [4.111084, 4.086952, 3.450761], [5.762303, 1.875504, 4.141154], [4.108235, -0.388118, 4.916395], [5.70338, 3.701197, 15.396297], [4.086722, 1.435503, 14.820054], [5.71015, 6.593165, 13.934955], [4.075845, 4.356485, 13.188485], [5.712272, 2.105539, 12.522928], [4.071191, 7.256262, 11.711281], [5.720153, 5.062077, 10.877778], [4.068527, 2.797745, 10.38773], [5.70986, 0.514711, 9.591084], [4.086867, 5.66027, 8.321549], [5.737585, 3.334373, 8.329485], [5.761146, 0.336966, 6.988724], [5.754103, 4.854891, 5.768058], [4.102105, 2.590755, 6.300427], [7.391382, 5.960713, 16.078835], [7.389495, 3.121178, 17.46607], [8.884007, 0.736029, 17.191829], [7.124852, -1.585454, 18.781895], [8.93447, 3.482876, 19.662259], [7.353324, 1.18557, 19.992835], [8.962291, -0.946263, 20.962067], [7.426347, 5.540645, 0.554339], [9.068613, 3.304363, 1.214937], [7.424029, 1.136027, 1.95734], [9.061214, 6.280684, 2.745273], [7.415884, 4.08744, 3.450706], [9.067846, 1.874538, 4.147433], [7.409685, -0.388032, 4.915628], [9.012126, 3.656031, 15.335153], [7.324202, 1.435323, 14.819457], [8.96892, 6.610612, 13.85473], [7.348077, 4.357317, 13.18768], [9.01026, 2.114995, 12.511879], [7.360213, 7.257175, 11.71017], [9.02099, 5.070805, 10.866054], [7.370338, 2.797835, 10.387992], [9.015629, 0.527832, 9.58608], [7.388915, 5.660194, 8.322119], [9.04341, 3.337052, 8.326634], [9.063526, 0.329202, 6.984142], [9.05987, 4.855841, 5.764072], [7.406996, 2.590307, 6.299948]]}}, {"cell": "Σ5(210) tilt boundary with one Ba", "site": "in place of one Ta, 0.4 Å from site 3, with like sites only 2.63 Å apart, 12 neighbours at 2.69–3.66 Å and the next at 3.99", "energy_from_the_grain_eV": -1.573, "k_mesh": [3, 5, 2], "energy_eV": -831325.7660375134, "stress_GPa": [[-0.5013, 0.0021, -0.1789], [0.0021, -0.4576, -0.1816], [-0.1789, -0.1816, -1.6055]], "total_site_moment_bohr_magnetons": 0.0, "start_made_by": "relaxation in the learned potential PET-OMat", "start_angstrom": {"symbols": ["Ta", "Ta", "Ta", "Ta", "Ta", "Ta", "Ta", "Ta", "Ta", "Ta", "Ta", "Ta", "Ta", "Ta", "Ta", "Ta", "Ta", "Ta", "Ta", "Ta", "Ta", "Ta", "Ta", "Ta", "Ta", "Ba", "Ta", "Ta", "Ta", "Ta", "Ta", "Ta", "Ta", "Ta", "Ta", "Ta", "Ta", "Ta", "Ta", "Ta", "Ta", "Ta", "Ta", "Ta", "Ta", "Ta", "Ta", "Ta", "Ta", "Ta", "Ta", "Ta", "Ta", "Ta", "Ta", "Ta", "Ta", "Ta", "Ta", "Ta", "Ta", "Ta", "Ta", "Ta", "Ta", "Ta", "Ta", "Ta", "Ta", "Ta", "Ta", "Ta", "Ta", "Ta", "Ta", "Ta", "Ta", "Ta", "Ta", "Ta", "Ta", "Ta", "Ta", "Ta"], "cell": [[9.9156, 0.0, 0.0], [0.0, 7.390652, 0.0], [-0.110173, -1.354953, 21.16825]], "positions": [[2.398999, 5.741932, 16.489183], [0.735713, 3.440688, 17.217321], [2.383169, 1.173279, 17.731778], [0.727975, -0.998958, 18.577866], [2.375465, 4.12164, 19.351896], [0.71921, 1.881521, 20.04703], [2.371919, -0.307079, 20.765859], [0.821689, 6.167316, 0.359216], [2.478071, 3.967096, 1.098646], [0.814623, 1.744364, 1.807325], [2.505238, 6.861756, 2.526262], [0.809721, 4.712819, 3.388606], [2.445087, 2.449793, 3.997877], [0.793056, 0.199118, 4.401065], [2.401532, 2.832406, 15.183411], [0.744483, 0.510836, 15.161428], [2.386251, 5.776507, 13.885924], [0.749567, 3.534617, 13.152506], [2.409723, 1.26469, 12.636705], [0.75464, 6.487564, 11.795163], [2.414913, 4.271196, 10.979749], [0.76532, 2.029694, 10.380735], [2.445072, -0.198569, 9.668857], [0.766588, 4.905451, 8.74141], [2.454175, 2.6905, 8.224736], [0.777143, 0.260169, 7.118215], [2.613386, 5.415763, 5.774102], [0.791967, 3.437828, 6.058506], [5.702547, 5.741503, 16.483249], [4.041916, 3.442818, 17.223032], [5.687875, 1.173101, 17.729849], [4.035698, -0.999353, 18.583121], [5.681818, 4.122358, 19.353468], [4.02742, 1.885304, 20.045487], [5.673497, -0.305553, 20.779147], [4.136373, 6.17707, 0.380816], [5.776881, 3.967907, 1.113377], [4.123256, 1.7511, 1.821998], [5.766616, 6.878769, 2.597265], [4.131292, 4.682507, 3.417888], [5.761588, 2.428158, 3.999998], [4.10508, 0.180618, 4.728995], [5.701891, 2.837849, 15.181581], [4.050377, 0.510789, 15.150938], [5.696946, 5.781696, 13.871849], [4.055278, 3.539596, 13.139384], [5.713262, 1.277418, 12.633428], [4.056214, 6.488595, 11.807652], [5.7162, 4.271422, 10.966086], [4.074204, 2.022156, 10.350772], [5.72546, -0.220505, 9.649511], [4.053232, 5.004411, 8.607385], [5.736619, 2.737303, 8.179092], [4.249159, 0.362788, 7.471915], [5.754186, 5.422718, 5.895982], [4.078585, 3.076621, 6.075701], [9.007431, 5.740578, 16.488478], [7.34561, 3.442107, 17.222832], [8.992811, 1.172822, 17.731661], [7.336031, -0.99941, 18.582321], [8.987738, 4.121418, 19.35151], [7.326551, 1.88495, 20.045101], [8.975384, -0.307293, 20.765157], [7.42352, 6.176963, 0.380401], [9.077221, 3.967071, 1.097603], [7.420329, 1.750409, 1.821638], [9.032888, 6.862998, 2.527481], [7.401406, 4.68247, 3.413535], [9.076455, 2.449115, 3.995211], [7.3875, 0.183999, 4.719215], [9.000701, 2.830693, 15.182339], [7.354096, 0.50984, 15.151745], [9.008771, 5.776118, 13.885799], [7.360409, 3.540141, 13.13837], [9.015362, 1.264163, 12.634711], [7.371034, 6.487903, 11.805931], [9.017887, 4.270448, 10.976688], [7.370451, 2.021505, 10.3491], [8.99769, -0.199095, 9.66681], [7.408712, 5.004002, 8.604898], [9.01873, 2.678336, 8.226787], [7.193117, 0.357512, 7.453441], [8.896429, 5.409422, 5.767468], [7.426951, 3.080945, 6.071796]]}, "relaxed_by_dft_angstrom": {"symbols": ["Ta", "Ta", "Ta", "Ta", "Ta", "Ta", "Ta", "Ta", "Ta", "Ta", "Ta", "Ta", "Ta", "Ta", "Ta", "Ta", "Ta", "Ta", "Ta", "Ta", "Ta", "Ta", "Ta", "Ta", "Ta", "Ba", "Ta", "Ta", "Ta", "Ta", "Ta", "Ta", "Ta", "Ta", "Ta", "Ta", "Ta", "Ta", "Ta", "Ta", "Ta", "Ta", "Ta", "Ta", "Ta", "Ta", "Ta", "Ta", "Ta", "Ta", "Ta", "Ta", "Ta", "Ta", "Ta", "Ta", "Ta", "Ta", "Ta", "Ta", "Ta", "Ta", "Ta", "Ta", "Ta", "Ta", "Ta", "Ta", "Ta", "Ta", "Ta", "Ta", "Ta", "Ta", "Ta", "Ta", "Ta", "Ta", "Ta", "Ta", "Ta", "Ta", "Ta", "Ta"], "cell": [[9.9156, 0.0, 0.0], [0.0, 7.390652, 0.0], [-0.110173, -1.354953, 21.16825]], "positions": [[2.364999, 5.684255, 16.457809], [0.723475, 3.399737, 17.242169], [2.376866, 1.139154, 17.736784], [0.719153, -1.026034, 18.561586], [2.367046, 4.107531, 19.357153], [0.71472, 1.867737, 20.049597], [2.370139, -0.321482, 20.760278], [0.820024, 6.15412, 0.348882], [2.482074, 3.965234, 1.111536], [0.81842, 1.746069, 1.799959], [2.517887, 6.869604, 2.51232], [0.812946, 4.707367, 3.384955], [2.46196, 2.471415, 3.961958], [0.814058, 0.153618, 4.402194], [2.393826, 2.847443, 15.194459], [0.740419, 0.520424, 15.195437], [2.423017, 5.824389, 13.852618], [0.756476, 3.572838, 13.173446], [2.416033, 1.286435, 12.645059], [0.760911, 6.497187, 11.752371], [2.423824, 4.280351, 10.995538], [0.766954, 2.019359, 10.386539], [2.420077, -0.211468, 9.605995], [0.773036, 4.919519, 8.718868], [2.470516, 2.712156, 8.280342], [0.75462, 0.46668, 7.071073], [2.557275, 5.417323, 5.807031], [0.793298, 3.3964, 6.080245], [5.672674, 5.689716, 16.4524], [4.029483, 3.403373, 17.245534], [5.681129, 1.143836, 17.738965], [4.028043, -1.023772, 18.567059], [5.673475, 4.112357, 19.361367], [4.023916, 1.871312, 20.052072], [5.671164, -0.323616, 20.768612], [4.137551, 6.175211, 0.381609], [5.77649, 3.97214, 1.125545], [4.137743, 1.746822, 1.816557], [5.771942, 6.884953, 2.607039], [4.148455, 4.687592, 3.433162], [5.768127, 2.438692, 4.013113], [4.089226, 0.179626, 4.729966], [5.697132, 2.856915, 15.188988], [4.047697, 0.525308, 15.188948], [5.719595, 5.822386, 13.83698], [4.061044, 3.563304, 13.156692], [5.714157, 1.291154, 12.624952], [4.056564, 6.498137, 11.768329], [5.722155, 4.285023, 10.975124], [4.06792, 2.028453, 10.358914], [5.725476, -0.2083, 9.614985], [4.045739, 5.011683, 8.609106], [5.734961, 2.763184, 8.220227], [4.257821, 0.378342, 7.437081], [5.758796, 5.376103, 5.916386], [4.063666, 3.041949, 6.089769], [8.982005, 5.684897, 16.457659], [7.332132, 3.403556, 17.244401], [8.985351, 1.139154, 17.736194], [7.325974, -1.024037, 18.566448], [8.979986, 4.107157, 19.356379], [7.320836, 1.871271, 20.051591], [8.972529, -0.321785, 20.758858], [7.419406, 6.17468, 0.380246], [9.071576, 3.964627, 1.110786], [7.412755, 1.745675, 1.814413], [9.028993, 6.868553, 2.510523], [7.389414, 4.685949, 3.431855], [9.076043, 2.472218, 3.955223], [7.454013, 0.182017, 4.724216], [9.002251, 2.847487, 15.194491], [7.347977, 0.525699, 15.188058], [9.017757, 5.8255, 13.852797], [7.367231, 3.563401, 13.15768], [9.013102, 1.286399, 12.644955], [7.380896, 6.49716, 11.769364], [9.020439, 4.278254, 10.99451], [7.378609, 2.028246, 10.360504], [9.022786, -0.214996, 9.610246], [7.417715, 5.008544, 8.609046], [8.999185, 2.706285, 8.286688], [7.181391, 0.374697, 7.427552], [8.949964, 5.408526, 5.80906], [7.452872, 3.024855, 6.088945]]}}, {"cell": "Σ5(210) tilt boundary with one Ba", "site": "in place of one Ta, 0.3 Å from site 1, 16 neighbours at 3.08–3.94 Å and the next at 4.54", "energy_from_the_grain_eV": -1.064, "k_mesh": [3, 5, 2], "energy_eV": -831325.2696209322, "stress_GPa": [[-1.0287, 0.009, -0.1695], [0.009, -0.5529, 0.3219], [-0.1695, 0.3219, -1.4883]], "total_site_moment_bohr_magnetons": 0.0, "start_made_by": "relaxation in the learned potential PET-OMat", "start_angstrom": {"symbols": ["Ta", "Ta", "Ta", "Ta", "Ta", "Ta", "Ta", "Ta", "Ta", "Ta", "Ta", "Ta", "Ta", "Ta", "Ta", "Ta", "Ta", "Ta", "Ta", "Ta", "Ta", "Ta", "Ta", "Ta", "Ta", "Ta", "Ta", "Ta", "Ta", "Ta", "Ta", "Ta", "Ta", "Ta", "Ta", "Ta", "Ta", "Ta", "Ta", "Ta", "Ta", "Ta", "Ta", "Ba", "Ta", "Ta", "Ta", "Ta", "Ta", "Ta", "Ta", "Ta", "Ta", "Ta", "Ta", "Ta", "Ta", "Ta", "Ta", "Ta", "Ta", "Ta", "Ta", "Ta", "Ta", "Ta", "Ta", "Ta", "Ta", "Ta", "Ta", "Ta", "Ta", "Ta", "Ta", "Ta", "Ta", "Ta", "Ta", "Ta", "Ta", "Ta", "Ta", "Ta"], "cell": [[9.9156, 0.0, 0.0], [0.0, 7.390652, 0.0], [-0.110173, -1.354953, 21.16825]], "positions": [[1.989329, 5.694608, 16.48378], [0.642585, 3.462057, 17.271411], [2.312246, 1.246827, 17.843044], [0.644193, -0.922321, 18.65952], [2.299022, 4.200755, 19.416015], [0.65791, 1.977675, 20.119397], [2.31454, -0.224272, 20.828726], [0.767776, 6.266841, 0.457601], [2.424532, 4.076317, 1.173357], [0.767631, 1.841824, 1.868509], [2.419892, 6.97217, 2.648035], [0.778189, 4.812662, 3.483351], [2.421481, 2.547194, 3.999343], [0.737343, 0.273286, 4.730996], [2.348635, 2.911247, 15.150049], [0.592639, 0.591279, 15.304052], [2.337925, 5.583096, 13.703965], [0.804133, 3.386529, 13.040815], [2.445158, 1.15653, 12.456009], [0.826999, 6.332096, 11.579235], [2.503485, 4.097502, 10.893015], [0.844645, 1.851486, 10.216123], [2.50367, -0.385883, 9.44203], [0.836592, 4.815562, 8.583717], [2.496605, 2.553571, 8.07672], [0.879484, 0.28683, 7.336099], [2.457952, 5.527871, 6.034774], [0.803608, 3.21254, 6.037572], [5.782806, 5.675472, 16.586282], [3.95478, 3.579481, 17.251623], [5.630177, 1.25062, 17.854409], [3.93492, -0.954668, 18.632745], [5.604845, 4.202121, 19.412732], [3.960989, 1.965513, 20.098465], [5.602882, -0.224074, 20.831141], [4.068187, 6.273242, 0.453869], [5.718181, 4.077134, 1.173105], [4.070698, 1.841598, 1.870368], [5.722418, 6.972804, 2.648975], [4.082161, 4.81097, 3.480793], [5.72763, 2.547153, 4.001184], [4.043712, 0.271328, 4.733884], [5.739763, 2.932845, 15.182309], [4.04254, 0.273625, 15.123229], [6.164286, 5.670289, 13.819821], [4.149522, 3.490928, 13.052353], [5.809965, 1.166693, 12.481494], [4.176602, 6.326125, 11.662941], [5.808509, 4.099582, 10.889716], [4.143436, 1.847173, 10.236922], [5.789742, -0.383639, 9.445707], [4.140364, 4.820746, 8.589814], [5.793433, 2.55119, 8.077716], [4.173182, 0.284524, 7.342547], [5.758317, 5.527752, 6.037649], [4.107376, 3.205379, 6.039805], [8.845467, 5.795941, 16.485354], [7.292609, 3.470435, 17.271728], [8.925744, 1.238892, 17.805204], [7.277295, -0.927862, 18.679733], [8.911318, 4.202238, 19.439432], [7.260748, 1.977793, 20.125193], [8.918472, -0.226334, 20.841473], [7.371903, 6.265043, 0.461947], [9.030964, 4.074388, 1.178546], [7.371214, 1.841839, 1.869113], [9.029709, 6.973781, 2.651322], [7.386309, 4.812924, 3.482647], [9.031853, 2.54881, 3.998458], [7.348015, 0.272951, 4.731487], [9.003963, 2.995457, 15.164146], [7.460286, 0.614699, 15.188317], [9.218415, 5.760411, 13.803164], [7.45791, 3.393409, 13.048119], [9.078302, 1.137333, 12.560888], [7.471303, 6.344743, 11.598655], [9.109129, 4.093625, 10.863577], [7.450118, 1.853449, 10.223236], [9.102748, -0.388753, 9.415793], [7.436969, 4.817431, 8.587283], [9.101387, 2.546217, 8.07173], [7.468476, 0.286327, 7.337079], [9.066013, 5.537924, 6.047978], [7.413249, 3.212297, 6.037951]]}, "relaxed_by_dft_angstrom": {"symbols": ["Ta", "Ta", "Ta", "Ta", "Ta", "Ta", "Ta", "Ta", "Ta", "Ta", "Ta", "Ta", "Ta", "Ta", "Ta", "Ta", "Ta", "Ta", "Ta", "Ta", "Ta", "Ta", "Ta", "Ta", "Ta", "Ta", "Ta", "Ta", "Ta", "Ta", "Ta", "Ta", "Ta", "Ta", "Ta", "Ta", "Ta", "Ta", "Ta", "Ta", "Ta", "Ta", "Ta", "Ba", "Ta", "Ta", "Ta", "Ta", "Ta", "Ta", "Ta", "Ta", "Ta", "Ta", "Ta", "Ta", "Ta", "Ta", "Ta", "Ta", "Ta", "Ta", "Ta", "Ta", "Ta", "Ta", "Ta", "Ta", "Ta", "Ta", "Ta", "Ta", "Ta", "Ta", "Ta", "Ta", "Ta", "Ta", "Ta", "Ta", "Ta", "Ta", "Ta", "Ta"], "cell": [[9.9156, 0.0, 0.0], [0.0, 7.390652, 0.0], [-0.110173, -1.354953, 21.16825]], "positions": [[2.036791, 5.686804, 16.542799], [0.699073, 3.400106, 17.322411], [2.387027, 1.227107, 17.808833], [0.69594, -0.960272, 18.685994], [2.376993, 4.181569, 19.417702], [0.719291, 1.946459, 20.11701], [2.367699, -0.245161, 20.833851], [0.820593, 6.242306, 0.463428], [2.477121, 4.061766, 1.169184], [0.815445, 1.830554, 1.859247], [2.462043, 6.967978, 2.644542], [0.80794, 4.807057, 3.486427], [2.458842, 2.54345, 3.995357], [0.815005, 0.273135, 4.735703], [2.323127, 2.974213, 15.163922], [0.648826, 0.648502, 15.209057], [2.114102, 5.672061, 13.729778], [0.745753, 3.387657, 13.001316], [2.431901, 1.195188, 12.509768], [0.748917, 6.356061, 11.58272], [2.441737, 4.127171, 10.894893], [0.77665, 1.868114, 10.223512], [2.436129, -0.365798, 9.448105], [0.786285, 4.832612, 8.581542], [2.440722, 2.568474, 8.08745], [0.777866, 0.297161, 7.34399], [2.448487, 5.515103, 6.047259], [0.799922, 3.189802, 6.039563], [5.987684, 5.695208, 16.559734], [4.023339, 3.587575, 17.241668], [5.656504, 1.229093, 17.809661], [4.012394, -0.978063, 18.62745], [5.65209, 4.180262, 19.414412], [4.014879, 1.94505, 20.085834], [5.656905, -0.24516, 20.834234], [4.120332, 6.256459, 0.445269], [5.761958, 4.06159, 1.168301], [4.118554, 1.833441, 1.867777], [5.768527, 6.967549, 2.645044], [4.112216, 4.806941, 3.487008], [5.765056, 2.543907, 3.994805], [4.116717, 0.271144, 4.735205], [5.76692, 2.977055, 15.157788], [4.043132, 0.236418, 15.162163], [6.043708, 5.675746, 13.744558], [4.06872, 3.541798, 13.072295], [5.709905, 1.195962, 12.51531], [4.080227, 6.35258, 11.664904], [5.714811, 4.128362, 10.894089], [4.077393, 1.86968, 10.24775], [5.726065, -0.364658, 9.448491], [4.084614, 4.835629, 8.599925], [5.729085, 2.568229, 8.08766], [4.07919, 0.295044, 7.342775], [5.748421, 5.51704, 6.045159], [4.099403, 3.184812, 6.036542], [8.968405, 5.759042, 16.50624], [7.345578, 3.401034, 17.316241], [8.98179, 1.201668, 17.790938], [7.342699, -0.960554, 18.689712], [8.973114, 4.16571, 19.458295], [7.309246, 1.946054, 20.116463], [8.970632, -0.25667, 20.845331], [7.419451, 6.241502, 0.462808], [9.076996, 4.053113, 1.179127], [7.420898, 1.829962, 1.859492], [9.07304, 6.96066, 2.652014], [7.417006, 4.806948, 3.485715], [9.069886, 2.546784, 3.999213], [7.417818, 0.274758, 4.735681], [9.006732, 3.084641, 15.16011], [7.437291, 0.649544, 15.195499], [9.040747, 5.750125, 13.780886], [7.394862, 3.391079, 13.00185], [9.023775, 1.169431, 12.545121], [7.399712, 6.357747, 11.586413], [9.03383, 4.104996, 10.852194], [7.37964, 1.869576, 10.223693], [9.037884, -0.37062, 9.430027], [7.382008, 4.833709, 8.58208], [9.04232, 2.561077, 8.074586], [7.383031, 0.297416, 7.343502], [9.056363, 5.515677, 6.025278], [7.39578, 3.190913, 6.038732]]}}], "run_times": ["r²SCAN equation of state in the DFT code (1 atoms): 13 s on 16 vCPUs (Intel Xeon).", "vibrations with the learned potential PET-OMat (128 atoms): 99 s on 16 vCPUs (AMD EPYC).", "search for sites, and vibrations, with the learned potential PET-OMat, 4 runs (80 to 128 atoms): 114 to 142 s each on 16 vCPUs (Intel Xeon).", "r²SCAN relaxation, 12 runs (80 to 128 atoms): 41 to 994 s each on 16 vCPUs (AMD EPYC, Intel Xeon).", "search for the boundary's structure with the learned potential PET-OMat, 3 runs (80 to 108 atoms): 35 to 61 s each on 16 vCPUs (AMD EPYC)."]}